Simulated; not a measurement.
{"material": "I in W at 700 K", "family": "solutes at the grain boundaries of liners, plugs and other chip metals", "design": {"metal": "W", "solute": "I", "kelvin": 700}, "subject": "A solute's segregation to high-angle grain boundaries of a metal", "method": "The DFT code: r²SCAN with PAW at 420 eV and Gaussian smearing of 0.2 eV, extrapolated to none, with spin where the host is Co, and a starting spin on solutes that may keep one. One solute lies in a crystal of 96 to 128 atoms, or at one of three high-angle boundaries in a periodic bicrystal of 80 to 112. The learned potential PET-OMat (or PET-MAD, for Ti, and for O and F in Co, Mo and W) picks up to four sites at each, and DFT relaxes them. The boundaries' widths, the harmonic vibrations and the thermal expansion come from such a potential. White and Coghlan's isotherm combines the sites. Each energy is corrected, from DFT's stress, for the strain that the cell would release if the grain could swell or the boundary widen. The boundary's stiffness is the potential's.", "check_against_measurements": {"summary": "No usable free energy of one solute was found measured in any of these metals, so the checks are on others. On fourteen pairs in Cu, Ni, Al, Pt and Nb, the change between two solutes was 0.28 eV off, against 0.46 for predicting no change, and on ten in Fe it was 0.55 against 0.35, mostly since P and S were 1.1 and 0.7 eV too strong, with nearly every large change in the right direction. The measured values were about 0.6 of ours, so the error grows with the strength. Four pairs in hcp metals were checked, which is too few for a verdict. Ca and Y in Mg (−0.37 and −0.25 eV) were near the −0.32 and −0.27 that we derived from single boundaries' profiles (Mouhib 2024, whose own value from the peak is about −0.16, and Robson 2016). Co and Cr in Zr were too strong by 1.2 and 0.5 eV, against tracer diffusion's −0.07 and 0 (Corvalán Moya 2007), and the cause is unchecked. In an as-grown Ru film, which needn't be at equilibrium, one impurity that segregates in our calculation wasn't enriched at the boundaries (Wang and co-workers). Nothing checks the deepest site or the added volume, and the clean boundaries' energies, which the reports print, failed a check against hot metals, by threefold in W and Mo.", "properties": {"free energy of segregation to the boundaries": {"bar": "unchecked", "least_change_taken_as_resolved": "0.7 eV"}}, "failed": {"a clean boundary's energy": "an error in a change of 0.60 in the logarithm, against a bar of 0.30 and 0.50 for predicting no change"}}, "limits": "Three ordered boundaries stand for a polycrystal's. The sites fill independently, so solutes neither attract nor repel one another, beyond their own images 5 to 10 Å away. Whether the solute would dissolve or precipitate isn't tested. A site is set aside if the boundary rebuilds around it and stays so without the solute. In the small cell one grain can slide about 1 Å towards a solute. Such sites are kept, and their number is rough. A solute with no preference comes out near −0.05 eV, since the sites that are counted can make several monolayers. The boundaries in Ti, hcp Co and Au include twins or other boundaries of low energy, since some that are more general rebuild in the potential. r²SCAN in the DFT code gives hcp Co a fault of −75 mJ/m², against a measured 27 (Korner 1983), and magnetises Pd, which is held nonmagnetic here. The causes are unchecked. A solute with spin starts from one state in each cell, and no lower one is sought. In test cells of non-magnetic metals, of which only Cu's had a grain boundary, other starts lowered none by more than 0.13 eV, except Co in Au (0.7 eV). At the twist boundaries of Ti and hcp Co, the k-mesh lacks some of the cell's symmetry along its long axis, which the DFT code may warn of. The effect wasn't measured.", "values": [{"property": "volume that one dissolved atom adds", "value": 4.646, "unit": "Å³"}, {"property": "free energy of segregation to the boundaries", "value": -2.36, "unit": "eV"}, {"property": "segregation energy at the deepest site that was calculated", "value": -3.271, "unit": "eV"}], "free_energy_of_segregation_eV_by_kelvin": {"400": -2.369, "500": -2.366, "600": -2.363, "700": -2.36, "800": -2.353, "900": -2.342}, "report": "W is bcc here, with a = 3.169 Å and a bulk modulus of 320 GPa.\nIn the grain, I (in place of one W, 14 neighbours at 2.79–3.22 Å and the next at 4.49) changes the volume by +4.65 Å³, or +29% of one W atom's. The learned potential PET-OMat relaxed that cell, and r²SCAN relaxed it further.\nThe energy to move one I from the grain to each site, without vibrations, so that a negative one attracts it. The learned potential PET-OMat picked and first relaxed these sites, and r²SCAN in the DFT code relaxed them further wherever its forces asked for that. A site's number names a place in that clean boundary, and is the same for every solute in this metal. Its count can take in other sites that are nearly alike.\n  Σ3(111) tilt, clean 2.58 J/m² at 0 K:\n    -2.38 eV, counted as 5.7 sites/nm² (in place of one W, 0.0 Å from site 3, 14 neighbours at 2.92–3.34 Å and the next at 4.48)\n    -1.83 eV, counted as 11.5 sites/nm² (in place of one W, 0.5 Å from site 2, 3 neighbours at 2.67 Å and the next at 3.03)\n    -1.32 eV, counted as 11.5 sites/nm² (in place of one W, 0.0 Å from site 1, with like sites only 2.49 Å apart, 11 neighbours at 2.51–3.10 Å and the next at 4.17)\n  Σ5(310) tilt, clean 2.38 J/m² at 0 K:\n    -2.03 eV, counted as 6.3 sites/nm² (in place of one W, 0.3 Å from site 2, 14 neighbours at 2.67–3.61 Å and the next at 3.98)\n    -1.89 eV, counted as 12.6 sites/nm² (in place of one W, 0.1 Å from site 1, with like sites only 2.57 Å apart, 13 neighbours at 2.59–3.59 Å and the next at 4.00)\n  Σ5(210) tilt, clean 2.93 J/m² at 0 K:\n    -3.27 eV, counted as 4.5 sites/nm² (in place of one W, 0.1 Å from site 1, 12 neighbours at 2.62–3.44 Å and the next at 4.00)\n    -3.05 eV, counted as 4.5 sites/nm² (in place of one W, 0.2 Å from site 4, 12 neighbours at 2.61–3.36 Å and the next at 3.97)\n    Sites set aside, since the metal stayed rebuilt in the potential once the solute was gone: 4.\nTo the three boundaries together, at 700 K and a quarter of a monolayer, the free energy of segregation is -2.36 eV. It would be -2.37 without the vibrations and thermal expansion, which are the learned potential's, on the structures that it relaxed.", "cells": [{"cell": "clean grain", "k_mesh": [6, 6, 6], "energy_eV": -1330853.9643856292, "stress_GPa": [[0.0317, 0.0, -0.0], [0.0, 0.0317, 0.0], [-0.0, 0.0, 0.0317]], "total_site_moment_bohr_magnetons": 0.0, "start_made_by": "the ideal lattice", "start_angstrom": {"symbols": ["W", "W", "W", "W", "W", "W", "W", "W", "W", "W", "W", "W", "W", "W", "W", "W", "W", "W", "W", "W", "W", "W", "W", "W", "W", "W", "W", "W", "W", "W", "W", "W", "W", "W", "W", "W", "W", "W", "W", "W", "W", "W", "W", "W", "W", "W", "W", "W", "W", "W", "W", "W", "W", "W", "W", "W", "W", "W", "W", "W", "W", "W", "W", "W", "W", "W", "W", "W", "W", "W", "W", "W", "W", "W", "W", "W", "W", "W", "W", "W", "W", "W", "W", "W", "W", "W", "W", "W", "W", "W", "W", "W", "W", "W", "W", "W", "W", "W", "W", "W", "W", "W", "W", "W", "W", "W", "W", "W", "W", "W", "W", "W", "W", "W", "W", "W", "W", "W", "W", "W", "W", "W", "W", "W", "W", "W", "W", "W"], "cell": [[12.6752, 0.0, 0.0], [0.0, 12.6752, 0.0], [0.0, 0.0, 12.6752]], "positions": [[0.0, 0.0, 0.0], [1.5844, 1.5844, 1.5844], [0.0, 0.0, 3.1688], [1.5844, 1.5844, 4.7532], [0.0, 0.0, 6.3376], [1.5844, 1.5844, 7.922], [0.0, 0.0, 9.5064], [1.5844, 1.5844, 11.0908], [0.0, 3.1688, 0.0], [1.5844, 4.7532, 1.5844], [0.0, 3.1688, 3.1688], [1.5844, 4.7532, 4.7532], [0.0, 3.1688, 6.3376], [1.5844, 4.7532, 7.922], [0.0, 3.1688, 9.5064], [1.5844, 4.7532, 11.0908], [0.0, 6.3376, 0.0], [1.5844, 7.922, 1.5844], [0.0, 6.3376, 3.1688], [1.5844, 7.922, 4.7532], [0.0, 6.3376, 6.3376], [1.5844, 7.922, 7.922], [0.0, 6.3376, 9.5064], [1.5844, 7.922, 11.0908], [0.0, 9.5064, 0.0], [1.5844, 11.0908, 1.5844], [0.0, 9.5064, 3.1688], [1.5844, 11.0908, 4.7532], [0.0, 9.5064, 6.3376], [1.5844, 11.0908, 7.922], [0.0, 9.5064, 9.5064], [1.5844, 11.0908, 11.0908], [3.1688, 0.0, 0.0], [4.7532, 1.5844, 1.5844], [3.1688, 0.0, 3.1688], [4.7532, 1.5844, 4.7532], [3.1688, 0.0, 6.3376], [4.7532, 1.5844, 7.922], [3.1688, 0.0, 9.5064], [4.7532, 1.5844, 11.0908], [3.1688, 3.1688, 0.0], [4.7532, 4.7532, 1.5844], [3.1688, 3.1688, 3.1688], [4.7532, 4.7532, 4.7532], [3.1688, 3.1688, 6.3376], [4.7532, 4.7532, 7.922], [3.1688, 3.1688, 9.5064], [4.7532, 4.7532, 11.0908], [3.1688, 6.3376, 0.0], [4.7532, 7.922, 1.5844], [3.1688, 6.3376, 3.1688], [4.7532, 7.922, 4.7532], [3.1688, 6.3376, 6.3376], [4.7532, 7.922, 7.922], [3.1688, 6.3376, 9.5064], [4.7532, 7.922, 11.0908], [3.1688, 9.5064, 0.0], [4.7532, 11.0908, 1.5844], [3.1688, 9.5064, 3.1688], [4.7532, 11.0908, 4.7532], [3.1688, 9.5064, 6.3376], [4.7532, 11.0908, 7.922], [3.1688, 9.5064, 9.5064], [4.7532, 11.0908, 11.0908], [6.3376, 0.0, 0.0], [7.922, 1.5844, 1.5844], [6.3376, 0.0, 3.1688], [7.922, 1.5844, 4.7532], [6.3376, 0.0, 6.3376], [7.922, 1.5844, 7.922], [6.3376, 0.0, 9.5064], [7.922, 1.5844, 11.0908], [6.3376, 3.1688, 0.0], [7.922, 4.7532, 1.5844], [6.3376, 3.1688, 3.1688], [7.922, 4.7532, 4.7532], [6.3376, 3.1688, 6.3376], [7.922, 4.7532, 7.922], [6.3376, 3.1688, 9.5064], [7.922, 4.7532, 11.0908], [6.3376, 6.3376, 0.0], [7.922, 7.922, 1.5844], [6.3376, 6.3376, 3.1688], [7.922, 7.922, 4.7532], [6.3376, 6.3376, 6.3376], [7.922, 7.922, 7.922], [6.3376, 6.3376, 9.5064], [7.922, 7.922, 11.0908], [6.3376, 9.5064, 0.0], [7.922, 11.0908, 1.5844], [6.3376, 9.5064, 3.1688], [7.922, 11.0908, 4.7532], [6.3376, 9.5064, 6.3376], [7.922, 11.0908, 7.922], [6.3376, 9.5064, 9.5064], [7.922, 11.0908, 11.0908], [9.5064, 0.0, 0.0], [11.0908, 1.5844, 1.5844], [9.5064, 0.0, 3.1688], [11.0908, 1.5844, 4.7532], [9.5064, 0.0, 6.3376], [11.0908, 1.5844, 7.922], [9.5064, 0.0, 9.5064], [11.0908, 1.5844, 11.0908], [9.5064, 3.1688, 0.0], [11.0908, 4.7532, 1.5844], [9.5064, 3.1688, 3.1688], [11.0908, 4.7532, 4.7532], [9.5064, 3.1688, 6.3376], [11.0908, 4.7532, 7.922], [9.5064, 3.1688, 9.5064], [11.0908, 4.7532, 11.0908], [9.5064, 6.3376, 0.0], [11.0908, 7.922, 1.5844], [9.5064, 6.3376, 3.1688], [11.0908, 7.922, 4.7532], [9.5064, 6.3376, 6.3376], [11.0908, 7.922, 7.922], [9.5064, 6.3376, 9.5064], [11.0908, 7.922, 11.0908], [9.5064, 9.5064, 0.0], [11.0908, 11.0908, 1.5844], [9.5064, 9.5064, 3.1688], [11.0908, 11.0908, 4.7532], [9.5064, 9.5064, 6.3376], [11.0908, 11.0908, 7.922], [9.5064, 9.5064, 9.5064], [11.0908, 11.0908, 11.0908]]}, "relaxed_by_dft_angstrom": {"symbols": ["W", "W", "W", "W", "W", "W", "W", "W", "W", "W", "W", "W", "W", "W", "W", "W", "W", "W", "W", "W", "W", "W", "W", "W", "W", "W", "W", "W", "W", "W", "W", "W", "W", "W", "W", "W", "W", "W", "W", "W", "W", "W", "W", "W", "W", "W", "W", "W", "W", "W", "W", "W", "W", "W", "W", "W", "W", "W", "W", "W", "W", "W", "W", "W", "W", "W", "W", "W", "W", "W", "W", "W", "W", "W", "W", "W", "W", "W", "W", "W", "W", "W", "W", "W", "W", "W", "W", "W", "W", "W", "W", "W", "W", "W", "W", "W", "W", "W", "W", "W", "W", "W", "W", "W", "W", "W", "W", "W", "W", "W", "W", "W", "W", "W", "W", "W", "W", "W", "W", "W", "W", "W", "W", "W", "W", "W", "W", "W"], "cell": [[12.6752, 0.0, 0.0], [0.0, 12.6752, 0.0], [0.0, 0.0, 12.6752]], "positions": [[-0.0, -0.0, -0.0], [1.5844, 1.5844, 1.5844], [-0.0, -0.0, 3.1688], [1.5844, 1.5844, 4.7532], [-0.0, -0.0, 6.3376], [1.5844, 1.5844, 7.922], [-0.0, -0.0, 9.5064], [1.5844, 1.5844, 11.0908], [-0.0, 3.1688, -0.0], [1.5844, 4.7532, 1.5844], [-0.0, 3.1688, 3.1688], [1.5844, 4.7532, 4.7532], [-0.0, 3.1688, 6.3376], [1.5844, 4.7532, 7.922], [-0.0, 3.1688, 9.5064], [1.5844, 4.7532, 11.0908], [-0.0, 6.3376, -0.0], [1.5844, 7.922, 1.5844], [-0.0, 6.3376, 3.1688], [1.5844, 7.922, 4.7532], [-0.0, 6.3376, 6.3376], [1.5844, 7.922, 7.922], [-0.0, 6.3376, 9.5064], [1.5844, 7.922, 11.0908], [-0.0, 9.5064, -0.0], [1.5844, 11.0908, 1.5844], [-0.0, 9.5064, 3.1688], [1.5844, 11.0908, 4.7532], [-0.0, 9.5064, 6.3376], [1.5844, 11.0908, 7.922], [-0.0, 9.5064, 9.5064], [1.5844, 11.0908, 11.0908], [3.1688, -0.0, -0.0], [4.7532, 1.5844, 1.5844], [3.1688, -0.0, 3.1688], [4.7532, 1.5844, 4.7532], [3.1688, -0.0, 6.3376], [4.7532, 1.5844, 7.922], [3.1688, -0.0, 9.5064], [4.7532, 1.5844, 11.0908], [3.1688, 3.1688, -0.0], [4.7532, 4.7532, 1.5844], [3.1688, 3.1688, 3.1688], [4.7532, 4.7532, 4.7532], [3.1688, 3.1688, 6.3376], [4.7532, 4.7532, 7.922], [3.1688, 3.1688, 9.5064], [4.7532, 4.7532, 11.0908], [3.1688, 6.3376, -0.0], [4.7532, 7.922, 1.5844], [3.1688, 6.3376, 3.1688], [4.7532, 7.922, 4.7532], [3.1688, 6.3376, 6.3376], [4.7532, 7.922, 7.922], [3.1688, 6.3376, 9.5064], [4.7532, 7.922, 11.0908], [3.1688, 9.5064, -0.0], [4.7532, 11.0908, 1.5844], [3.1688, 9.5064, 3.1688], [4.7532, 11.0908, 4.7532], [3.1688, 9.5064, 6.3376], [4.7532, 11.0908, 7.922], [3.1688, 9.5064, 9.5064], [4.7532, 11.0908, 11.0908], [6.3376, -0.0, -0.0], [7.922, 1.5844, 1.5844], [6.3376, -0.0, 3.1688], [7.922, 1.5844, 4.7532], [6.3376, -0.0, 6.3376], [7.922, 1.5844, 7.922], [6.3376, -0.0, 9.5064], [7.922, 1.5844, 11.0908], [6.3376, 3.1688, -0.0], [7.922, 4.7532, 1.5844], [6.3376, 3.1688, 3.1688], [7.922, 4.7532, 4.7532], [6.3376, 3.1688, 6.3376], [7.922, 4.7532, 7.922], [6.3376, 3.1688, 9.5064], [7.922, 4.7532, 11.0908], [6.3376, 6.3376, -0.0], [7.922, 7.922, 1.5844], [6.3376, 6.3376, 3.1688], [7.922, 7.922, 4.7532], [6.3376, 6.3376, 6.3376], [7.922, 7.922, 7.922], [6.3376, 6.3376, 9.5064], [7.922, 7.922, 11.0908], [6.3376, 9.5064, -0.0], [7.922, 11.0908, 1.5844], [6.3376, 9.5064, 3.1688], [7.922, 11.0908, 4.7532], [6.3376, 9.5064, 6.3376], [7.922, 11.0908, 7.922], [6.3376, 9.5064, 9.5064], [7.922, 11.0908, 11.0908], [9.5064, -0.0, -0.0], [11.0908, 1.5844, 1.5844], [9.5064, -0.0, 3.1688], [11.0908, 1.5844, 4.7532], [9.5064, -0.0, 6.3376], [11.0908, 1.5844, 7.922], [9.5064, -0.0, 9.5064], [11.0908, 1.5844, 11.0908], [9.5064, 3.1688, -0.0], [11.0908, 4.7532, 1.5844], [9.5064, 3.1688, 3.1688], [11.0908, 4.7532, 4.7532], [9.5064, 3.1688, 6.3376], [11.0908, 4.7532, 7.922], [9.5064, 3.1688, 9.5064], [11.0908, 4.7532, 11.0908], [9.5064, 6.3376, -0.0], [11.0908, 7.922, 1.5844], [9.5064, 6.3376, 3.1688], [11.0908, 7.922, 4.7532], [9.5064, 6.3376, 6.3376], [11.0908, 7.922, 7.922], [9.5064, 6.3376, 9.5064], [11.0908, 7.922, 11.0908], [9.5064, 9.5064, -0.0], [11.0908, 11.0908, 1.5844], [9.5064, 9.5064, 3.1688], [11.0908, 11.0908, 4.7532], [9.5064, 9.5064, 6.3376], [11.0908, 11.0908, 7.922], [9.5064, 9.5064, 9.5064], [11.0908, 11.0908, 11.0908]]}}, {"cell": "grain with one I", "site": "in place of one W, 14 neighbours at 2.79–3.22 Å and the next at 4.49", "energy_from_the_grain_eV": 0.0, "k_mesh": [6, 6, 6], "energy_eV": -1327979.1912519601, "stress_GPa": [[-0.6979, 0.0, -0.0], [0.0, -0.6979, -0.0], [-0.0, -0.0, -0.6979]], "total_site_moment_bohr_magnetons": 0.0, "start_made_by": "relaxation in the learned potential PET-OMat", "start_angstrom": {"symbols": ["I", "W", "W", "W", "W", "W", "W", "W", "W", "W", "W", "W", "W", "W", "W", "W", "W", "W", "W", "W", "W", "W", "W", "W", "W", "W", "W", "W", "W", "W", "W", "W", "W", "W", "W", "W", "W", "W", "W", "W", "W", "W", "W", "W", "W", "W", "W", "W", "W", "W", "W", "W", "W", "W", "W", "W", "W", "W", "W", "W", "W", "W", "W", "W", "W", "W", "W", "W", "W", "W", "W", "W", "W", "W", "W", "W", "W", "W", "W", "W", "W", "W", "W", "W", "W", "W", "W", "W", "W", "W", "W", "W", "W", "W", "W", "W", "W", "W", "W", "W", "W", "W", "W", "W", "W", "W", "W", "W", "W", "W", "W", "W", "W", "W", "W", "W", "W", "W", "W", "W", "W", "W", "W", "W", "W", "W", "W", "W"], "cell": [[12.6752, 0.0, 0.0], [0.0, 12.6752, 0.0], [0.0, 0.0, 12.6752]], "positions": [[0.000457, 0.001355, 0.004553], [1.607376, 1.608274, 1.611472], [0.000457, 0.001355, 3.212578], [1.58834, 1.589238, 4.767474], [0.000457, 0.001355, 6.342153], [1.58834, 1.589238, 7.916832], [0.000457, 0.001355, 9.471727], [1.607376, 1.608274, 11.072834], [0.000457, 3.209381, 0.004553], [1.58834, 4.764276, 1.592436], [0.000457, 3.17322, 3.176418], [1.585513, 4.754831, 4.758029], [0.000457, 3.17208, 6.342153], [1.585513, 4.754831, 7.926277], [0.000457, 3.17322, 9.507888], [1.58834, 4.764276, 11.09187], [0.000457, 6.338955, 0.004553], [1.58834, 7.913634, 1.592436], [0.000457, 6.338955, 3.175278], [1.585513, 7.92308, 4.758029], [0.000457, 6.338955, 6.342153], [1.585513, 7.92308, 7.926277], [0.000457, 6.338955, 9.509028], [1.58834, 7.913634, 11.09187], [0.000457, 9.46853, 0.004553], [1.607376, 11.069636, 1.611472], [0.000457, 9.504691, 3.176418], [1.58834, 11.088672, 4.767474], [0.000457, 9.50583, 6.342153], [1.58834, 11.088672, 7.916832], [0.000457, 9.504691, 9.507888], [1.607376, 11.069636, 11.072834], [3.208483, 0.001355, 0.004553], [4.763378, 1.589238, 1.592436], [3.172322, 0.001355, 3.176418], [4.753933, 1.586411, 4.758029], [3.171182, 0.001355, 6.342153], [4.753933, 1.586411, 7.926277], [3.172322, 0.001355, 9.507888], [4.763378, 1.589238, 11.09187], [3.172322, 3.17322, 0.004553], [4.753933, 4.754831, 1.589608], [3.168695, 3.169593, 3.17279], [4.755522, 4.756421, 4.759618], [3.171236, 3.172134, 6.342153], [4.755522, 4.756421, 7.924688], [3.168695, 3.169593, 9.511515], [4.753933, 4.754831, 11.094697], [3.171182, 6.338955, 0.004553], [4.753933, 7.92308, 1.589608], [3.171236, 6.338955, 3.175331], [4.755522, 7.92149, 4.759618], [3.170347, 6.338955, 6.342153], [4.755522, 7.92149, 7.924688], [3.171236, 6.338955, 9.508975], [4.753933, 7.92308, 11.094697], [3.172322, 9.504691, 0.004553], [4.763378, 11.088672, 1.592436], [3.168695, 9.508318, 3.17279], [4.753933, 11.0915, 4.758029], [3.171236, 9.505777, 6.342153], [4.753933, 11.0915, 7.926277], [3.168695, 9.508318, 9.511515], [4.763378, 11.088672, 11.09187], [6.338057, 0.001355, 0.004553], [7.912736, 1.589238, 1.592436], [6.338057, 0.001355, 3.175278], [7.922181, 1.586411, 4.758029], [6.338057, 0.001355, 6.342153], [7.922181, 1.586411, 7.926277], [6.338057, 0.001355, 9.509028], [7.912736, 1.589238, 11.09187], [6.338057, 3.17208, 0.004553], [7.922181, 4.754831, 1.589608], [6.338057, 3.172134, 3.175331], [7.920592, 4.756421, 4.759618], [6.338057, 3.171245, 6.342153], [7.920592, 4.756421, 7.924688], [6.338057, 3.172134, 9.508975], [7.922181, 4.754831, 11.094697], [6.338057, 6.338955, 0.004553], [7.922181, 7.92308, 1.589608], [6.338057, 6.338955, 3.174443], [7.920592, 7.92149, 4.759618], [6.338057, 6.338955, 6.342153], [7.920592, 7.92149, 7.924688], [6.338057, 6.338955, 9.509863], [7.922181, 7.92308, 11.094697], [6.338057, 9.50583, 0.004553], [7.912736, 11.088672, 1.592436], [6.338057, 9.505777, 3.175331], [7.922181, 11.0915, 4.758029], [6.338057, 9.506665, 6.342153], [7.922181, 11.0915, 7.926277], [6.338057, 9.505777, 9.508975], [7.912736, 11.088672, 11.09187], [9.467632, 0.001355, 0.004553], [11.068738, 1.608274, 1.611472], [9.503793, 0.001355, 3.176418], [11.087774, 1.589238, 4.767474], [9.504932, 0.001355, 6.342153], [11.087774, 1.589238, 7.916832], [9.503793, 0.001355, 9.507888], [11.068738, 1.608274, 11.072834], [9.503793, 3.17322, 0.004553], [11.087774, 4.764276, 1.592436], [9.50742, 3.169593, 3.17279], [11.090602, 4.754831, 4.758029], [9.504879, 3.172134, 6.342153], [11.090602, 4.754831, 7.926277], [9.50742, 3.169593, 9.511515], [11.087774, 4.764276, 11.09187], [9.504932, 6.338955, 0.004553], [11.087774, 7.913634, 1.592436], [9.504879, 6.338955, 3.175331], [11.090602, 7.92308, 4.758029], [9.505767, 6.338955, 6.342153], [11.090602, 7.92308, 7.926277], [9.504879, 6.338955, 9.508975], [11.087774, 7.913634, 11.09187], [9.503793, 9.504691, 0.004553], [11.068738, 11.069636, 1.611472], [9.50742, 9.508318, 3.17279], [11.087774, 11.088672, 4.767474], [9.504879, 9.505777, 6.342153], [11.087774, 11.088672, 7.916832], [9.50742, 9.508318, 9.511515], [11.068738, 11.069636, 11.072834]]}, "relaxed_by_dft_angstrom": {"symbols": ["I", "W", "W", "W", "W", "W", "W", "W", "W", "W", "W", "W", "W", "W", "W", "W", "W", "W", "W", "W", "W", "W", "W", "W", "W", "W", "W", "W", "W", "W", "W", "W", "W", "W", "W", "W", "W", "W", "W", "W", "W", "W", "W", "W", "W", "W", "W", "W", "W", "W", "W", "W", "W", "W", "W", "W", "W", "W", "W", "W", "W", "W", "W", "W", "W", "W", "W", "W", "W", "W", "W", "W", "W", "W", "W", "W", "W", "W", "W", "W", "W", "W", "W", "W", "W", "W", "W", "W", "W", "W", "W", "W", "W", "W", "W", "W", "W", "W", "W", "W", "W", "W", "W", "W", "W", "W", "W", "W", "W", "W", "W", "W", "W", "W", "W", "W", "W", "W", "W", "W", "W", "W", "W", "W", "W", "W", "W", "W"], "cell": [[12.6752, 0.0, 0.0], [0.0, 12.6752, 0.0], [0.0, 0.0, 12.6752]], "positions": [[0.000457, 0.001355, 0.004553], [1.611868, 1.612766, 1.615964], [0.000457, 0.001355, 3.2262], [1.588627, 1.589525, 4.769451], [0.000457, 0.001355, 6.342153], [1.588627, 1.589525, 7.914855], [0.000457, 0.001355, 9.458106], [1.611868, 1.612766, 11.068342], [0.000457, 3.223002, 0.004553], [1.588627, 4.766254, 1.592723], [0.000457, 3.173303, 3.1765], [1.584992, 4.755253, 4.758451], [0.000457, 3.174551, 6.342153], [1.584992, 4.755253, 7.925855], [0.000457, 3.173303, 9.507806], [1.588627, 4.766254, 11.091583], [0.000457, 6.338955, 0.004553], [1.588627, 7.911657, 1.592723], [0.000457, 6.338955, 3.177748], [1.584992, 7.922657, 4.758451], [0.000457, 6.338955, 6.342153], [1.584992, 7.922657, 7.925855], [0.000457, 6.338955, 9.506558], [1.588627, 7.911657, 11.091583], [0.000457, 9.454908, 0.004553], [1.611868, 11.065144, 1.615964], [0.000457, 9.504608, 3.1765], [1.588627, 11.088385, 4.769451], [0.000457, 9.50336, 6.342153], [1.588627, 11.088385, 7.914855], [0.000457, 9.504608, 9.507806], [1.611868, 11.065144, 11.068342], [3.222104, 0.001355, 0.004553], [4.765355, 1.589525, 1.592723], [3.172405, 0.001355, 3.1765], [4.754355, 1.58589, 4.758451], [3.173652, 0.001355, 6.342153], [4.754355, 1.58589, 7.925855], [3.172405, 0.001355, 9.507806], [4.765355, 1.589525, 11.091583], [3.172405, 3.173303, 0.004553], [4.754355, 4.755253, 1.589088], [3.168297, 3.169195, 3.172392], [4.755913, 4.756811, 4.760009], [3.172194, 3.173092, 6.342153], [4.755913, 4.756811, 7.924297], [3.168297, 3.169195, 9.511913], [4.754355, 4.755253, 11.095218], [3.173652, 6.338955, 0.004553], [4.754355, 7.922657, 1.589088], [3.172194, 6.338955, 3.176289], [4.755913, 7.9211, 4.760009], [3.173702, 6.338955, 6.342153], [4.755913, 7.9211, 7.924297], [3.172194, 6.338955, 9.508017], [4.754355, 7.922657, 11.095218], [3.172405, 9.504608, 0.004553], [4.765355, 11.088385, 1.592723], [3.168297, 9.508716, 3.172392], [4.754355, 11.09202, 4.758451], [3.172194, 9.504819, 6.342153], [4.754355, 11.09202, 7.925855], [3.168297, 9.508716, 9.511913], [4.765355, 11.088385, 11.091583], [6.338057, 0.001355, 0.004553], [7.910759, 1.589525, 1.592723], [6.338057, 0.001355, 3.177748], [7.921759, 1.58589, 4.758451], [6.338057, 0.001355, 6.342153], [7.921759, 1.58589, 7.925855], [6.338057, 0.001355, 9.506558], [7.910759, 1.589525, 11.091583], [6.338057, 3.174551, 0.004553], [7.921759, 4.755253, 1.589088], [6.338057, 3.173092, 3.176289], [7.920201, 4.756811, 4.760009], [6.338057, 3.1746, 6.342153], [7.920201, 4.756811, 7.924297], [6.338057, 3.173092, 9.508017], [7.921759, 4.755253, 11.095218], [6.338057, 6.338955, 0.004553], [7.921759, 7.922657, 1.589088], [6.338057, 6.338955, 3.177798], [7.920201, 7.9211, 4.760009], [6.338057, 6.338955, 6.342153], [7.920201, 7.9211, 7.924297], [6.338057, 6.338955, 9.506508], [7.921759, 7.922657, 11.095218], [6.338057, 9.50336, 0.004553], [7.910759, 11.088385, 1.592723], [6.338057, 9.504819, 3.176289], [7.921759, 11.09202, 4.758451], [6.338057, 9.503311, 6.342153], [7.921759, 11.09202, 7.925855], [6.338057, 9.504819, 9.508017], [7.910759, 11.088385, 11.091583], [9.45401, 0.001355, 0.004553], [11.064246, 1.612766, 1.615964], [9.50371, 0.001355, 3.1765], [11.087487, 1.589525, 4.769451], [9.502462, 0.001355, 6.342153], [11.087487, 1.589525, 7.914855], [9.50371, 0.001355, 9.507806], [11.064246, 1.612766, 11.068342], [9.50371, 3.173303, 0.004553], [11.087487, 4.766254, 1.592723], [9.507818, 3.169195, 3.172392], [11.091122, 4.755253, 4.758451], [9.503921, 3.173092, 6.342153], [11.091122, 4.755253, 7.925855], [9.507818, 3.169195, 9.511913], [11.087487, 4.766254, 11.091583], [9.502462, 6.338955, 0.004553], [11.087487, 7.911657, 1.592723], [9.503921, 6.338955, 3.176289], [11.091122, 7.922657, 4.758451], [9.502412, 6.338955, 6.342153], [11.091122, 7.922657, 7.925855], [9.503921, 6.338955, 9.508017], [11.087487, 7.911657, 11.091583], [9.50371, 9.504608, 0.004553], [11.064246, 11.065144, 1.615964], [9.507818, 9.508716, 3.172392], [11.087487, 11.088385, 4.769451], [9.503921, 9.504819, 6.342153], [11.087487, 11.088385, 7.914855], [9.507818, 9.508716, 9.511913], [11.064246, 11.065144, 11.068342]]}}, {"cell": "clean Σ3(111) tilt boundary", "k_mesh": [5, 5, 2], "energy_eV": -998118.0298213629, "stress_GPa": [[3.2011, 0.0045, -0.0], [0.0045, 3.2063, 0.0], [-0.0, 0.0, 0.6049]], "total_site_moment_bohr_magnetons": 0.0, "start_made_by": "relaxation in the learned potential PET-OMat", "start_angstrom": {"symbols": ["W", "W", "W", "W", "W", "W", "W", "W", "W", "W", "W", "W", "W", "W", "W", "W", "W", "W", "W", "W", "W", "W", "W", "W", "W", "W", "W", "W", "W", "W", "W", "W", "W", "W", "W", "W", "W", "W", "W", "W", "W", "W", "W", "W", "W", "W", "W", "W", "W", "W", "W", "W", "W", "W", "W", "W", "W", "W", "W", "W", "W", "W", "W", "W", "W", "W", "W", "W", "W", "W", "W", "W", "W", "W", "W", "W", "W", "W", "W", "W", "W", "W", "W", "W", "W", "W", "W", "W", "W", "W", "W", "W", "W", "W", "W", "W"], "cell": [[8.96272, -0.0, -0.0], [4.48136, 7.761943, -0.0], [-2.24068, 1.293657, 22.683283]], "positions": [[3.373783, 1.951391, 17.48035], [5.614534, 3.245007, 18.725477], [7.855053, 4.538757, 19.48855], [3.374066, 1.951228, 20.377689], [5.614447, 3.245057, 21.345914], [7.854928, 4.538829, 22.229298], [1.132801, 0.657908, 0.478503], [3.373283, 1.95168, 1.361887], [5.613664, 3.245509, 2.330112], [1.132676, 0.65798, 3.219251], [3.373195, 1.95173, 3.982324], [5.613946, 3.245346, 5.227451], [5.614208, 3.245195, 16.236951], [3.373164, 4.539063, 15.473301], [3.37325, 1.951699, 14.583852], [5.613972, 3.245331, 13.614098], [3.37338, 4.538938, 12.741907], [3.373524, 1.95154, 11.819066], [5.614205, 3.245197, 10.888735], [1.132989, 0.657799, 9.965894], [3.373757, 1.951406, 9.093703], [5.614479, 3.245039, 8.123949], [1.133206, 0.657674, 7.2345], [3.373521, 1.951542, 6.47085], [5.614463, 5.832362, 17.48035], [7.855214, 7.125979, 18.725477], [10.095733, 8.419729, 19.48855], [5.614745, 5.832199, 20.377689], [7.855127, 7.126029, 21.345914], [10.095608, 8.419801, 22.229298], [3.373481, 4.538879, 0.478503], [5.613963, 5.832651, 1.361887], [7.854344, 7.126481, 2.330112], [3.373356, 4.538952, 3.219251], [5.613875, 5.832702, 3.982324], [7.854626, 7.126318, 5.227451], [7.854888, 7.126167, 16.236951], [5.613844, 8.420034, 15.473301], [5.61393, 5.83267, 14.583852], [7.854652, 7.126303, 13.614098], [5.61406, 8.419909, 12.741907], [5.614204, 5.832512, 11.819066], [7.854885, 7.126169, 10.888735], [3.373669, 4.538771, 9.965894], [5.614437, 5.832377, 9.093703], [7.855159, 7.12601, 8.123949], [3.373886, 4.538646, 7.2345], [5.614201, 5.832514, 6.47085], [-1.107577, 1.951391, 17.48035], [1.133174, 3.245007, 18.725477], [3.373693, 4.538757, 19.48855], [-1.107294, 1.951228, 20.377689], [1.133087, 3.245057, 21.345914], [3.373568, 4.538829, 22.229298], [5.614161, 0.657908, 0.478503], [7.854642, 1.95168, 1.361887], [10.095024, 3.245509, 2.330112], [5.614036, 0.65798, 3.219251], [7.854555, 1.95173, 3.982324], [10.095306, 3.245346, 5.227451], [1.132848, 3.245195, 16.236951], [7.854524, 4.539063, 15.473301], [7.85461, 1.951699, 14.583852], [1.132612, 3.245331, 13.614098], [7.85474, 4.538938, 12.741907], [7.854884, 1.95154, 11.819066], [1.132845, 3.245197, 10.888735], [5.614349, 0.657799, 9.965894], [7.855117, 1.951406, 9.093703], [1.133119, 3.245039, 8.123949], [5.614566, 0.657674, 7.2345], [7.854881, 1.951542, 6.47085], [1.133103, 5.832362, 17.48035], [3.373854, 7.125979, 18.725477], [5.614373, 8.419729, 19.48855], [1.133386, 5.832199, 20.377689], [3.373767, 7.126029, 21.345914], [5.614248, 8.419801, 22.229298], [7.854841, 4.538879, 0.478503], [10.095322, 5.832651, 1.361887], [12.335704, 7.126481, 2.330112], [7.854716, 4.538952, 3.219251], [10.095235, 5.832702, 3.982324], [12.335986, 7.126318, 5.227451], [3.373528, 7.126167, 16.236951], [10.095204, 8.420034, 15.473301], [10.09529, 5.83267, 14.583852], [3.373292, 7.126303, 13.614098], [10.09542, 8.419909, 12.741907], [10.095564, 5.832512, 11.819066], [3.373525, 7.126169, 10.888735], [7.855029, 4.538771, 9.965894], [10.095797, 5.832377, 9.093703], [3.373799, 7.12601, 8.123949], [7.855245, 4.538646, 7.2345], [10.095561, 5.832514, 6.47085]]}, "relaxed_by_dft_angstrom": {"symbols": ["W", "W", "W", "W", "W", "W", "W", "W", "W", "W", "W", "W", "W", "W", "W", "W", "W", "W", "W", "W", "W", "W", "W", "W", "W", "W", "W", "W", "W", "W", "W", "W", "W", "W", "W", "W", "W", "W", "W", "W", "W", "W", "W", "W", "W", "W", "W", "W", "W", "W", "W", "W", "W", "W", "W", "W", "W", "W", "W", "W", "W", "W", "W", "W", "W", "W", "W", "W", "W", "W", "W", "W", "W", "W", "W", "W", "W", "W", "W", "W", "W", "W", "W", "W", "W", "W", "W", "W", "W", "W", "W", "W", "W", "W", "W", "W"], "cell": [[8.96272, 0.0, 0.0], [4.48136, 7.761943, 0.0], [-2.24068, 1.293657, 22.683283]], "positions": [[3.37345, 1.951583, 17.48807], [5.614173, 3.245215, 18.728719], [7.8549, 4.538845, 19.471028], [3.373553, 1.951524, 20.388191], [5.614162, 3.245222, 21.335154], [7.854886, 4.538853, 22.244527], [1.132843, 0.657884, 0.463274], [3.373567, 1.951516, 1.372647], [5.614177, 3.245213, 2.31961], [1.132829, 0.657892, 3.236773], [3.373556, 1.951522, 3.979082], [5.61428, 3.245154, 5.219731], [5.614155, 3.245226, 16.237531], [3.373458, 4.538893, 15.479676], [3.373469, 1.951572, 14.577424], [5.614112, 3.245251, 13.626086], [3.373487, 4.538876, 12.730171], [3.373558, 1.951521, 11.828872], [5.614171, 3.245217, 10.878929], [1.132883, 0.657861, 9.97763], [3.373617, 1.951486, 9.081715], [5.614261, 3.245165, 8.130377], [1.132911, 0.657844, 7.228125], [3.373575, 1.951511, 6.47027], [5.61413, 5.832555, 17.48807], [7.854853, 7.126187, 18.728719], [10.09558, 8.419817, 19.471028], [5.614233, 5.832495, 20.388191], [7.854842, 7.126193, 21.335154], [10.095566, 8.419825, 22.244527], [3.373523, 4.538855, 0.463274], [5.614247, 5.832487, 1.372647], [7.854857, 7.126185, 2.31961], [3.373509, 4.538863, 3.236773], [5.614236, 5.832494, 3.979082], [7.85496, 7.126125, 5.219731], [7.854835, 7.126198, 16.237531], [5.614138, 8.419864, 15.479676], [5.614149, 5.832544, 14.577424], [7.854792, 7.126222, 13.626086], [5.614167, 8.419848, 12.730171], [5.614238, 5.832492, 11.828872], [7.854851, 7.126188, 10.878929], [3.373563, 4.538832, 9.97763], [5.614297, 5.832458, 9.081715], [7.854941, 7.126136, 8.130377], [3.373591, 4.538816, 7.228125], [5.614255, 5.832483, 6.47027], [-1.10791, 1.951583, 17.48807], [1.132813, 3.245215, 18.728719], [3.37354, 4.538845, 19.471028], [-1.107807, 1.951524, 20.388191], [1.132802, 3.245222, 21.335154], [3.373526, 4.538853, 22.244527], [5.614203, 0.657884, 0.463274], [7.854927, 1.951516, 1.372647], [10.095537, 3.245213, 2.31961], [5.614189, 0.657892, 3.236773], [7.854916, 1.951522, 3.979082], [10.09564, 3.245154, 5.219731], [1.132795, 3.245226, 16.237531], [7.854818, 4.538893, 15.479676], [7.854829, 1.951572, 14.577424], [1.132752, 3.245251, 13.626086], [7.854847, 4.538876, 12.730171], [7.854918, 1.951521, 11.828872], [1.132811, 3.245217, 10.878929], [5.614243, 0.657861, 9.97763], [7.854977, 1.951486, 9.081715], [1.132901, 3.245165, 8.130377], [5.614271, 0.657844, 7.228125], [7.854935, 1.951511, 6.47027], [1.13277, 5.832555, 17.48807], [3.373493, 7.126187, 18.728719], [5.61422, 8.419817, 19.471028], [1.132873, 5.832495, 20.388191], [3.373482, 7.126193, 21.335154], [5.614206, 8.419825, 22.244527], [7.854883, 4.538855, 0.463274], [10.095607, 5.832487, 1.372647], [12.336217, 7.126185, 2.31961], [7.854869, 4.538863, 3.236773], [10.095596, 5.832494, 3.979082], [12.33632, 7.126125, 5.219731], [3.373475, 7.126198, 16.237531], [10.095498, 8.419864, 15.479676], [10.095509, 5.832544, 14.577424], [3.373432, 7.126222, 13.626086], [10.095527, 8.419848, 12.730171], [10.095598, 5.832492, 11.828872], [3.373491, 7.126188, 10.878929], [7.854923, 4.538832, 9.97763], [10.095657, 5.832458, 9.081715], [3.373581, 7.126136, 8.130377], [7.854951, 4.538816, 7.228125], [10.095615, 5.832483, 6.47027]]}}, {"cell": "Σ3(111) tilt boundary with one I", "site": "in place of one W, 0.0 Å from site 3, 14 neighbours at 2.92–3.34 Å and the next at 4.48", "energy_from_the_grain_eV": -2.38, "k_mesh": [5, 5, 2], "energy_eV": -995245.6095880928, "stress_GPa": [[2.1525, 0.0008, -0.0039], [0.0008, 2.1534, 0.0022], [-0.0039, 0.0022, -1.2206]], "total_site_moment_bohr_magnetons": 0.0, "start_made_by": "relaxation in the learned potential PET-OMat", "start_angstrom": {"symbols": ["W", "W", "W", "W", "W", "W", "W", "W", "W", "W", "W", "W", "W", "W", "W", "W", "W", "W", "W", "W", "W", "W", "W", "W", "W", "W", "W", "W", "W", "W", "W", "W", "W", "W", "W", "W", "W", "W", "W", "W", "W", "W", "W", "W", "W", "W", "W", "W", "W", "W", "W", "W", "W", "W", "W", "W", "W", "W", "W", "I", "W", "W", "W", "W", "W", "W", "W", "W", "W", "W", "W", "W", "W", "W", "W", "W", "W", "W", "W", "W", "W", "W", "W", "W", "W", "W", "W", "W", "W", "W", "W", "W", "W", "W", "W", "W"], "cell": [[8.96272, 0.0, 0.0], [4.48136, 7.761943, 0.0], [-2.24068, 1.293657, 22.683283]], "positions": [[3.375101, 1.955071, 17.49002], [5.617269, 3.246999, 18.727293], [7.858532, 4.54119, 19.45788], [3.377686, 1.95358, 20.379224], [5.618165, 3.247327, 21.325459], [7.859024, 4.540905, 22.232755], [1.137142, 0.657225, 0.437938], [3.387457, 1.947938, 1.352413], [5.618577, 3.250249, 2.2932], [1.137157, 0.632176, 3.184731], [3.403678, 1.938572, 3.950542], [5.616161, 3.28775, 5.22393], [5.612454, 3.250728, 16.243264], [3.37199, 4.544479, 15.492226], [3.372445, 1.956604, 14.593269], [5.612608, 3.250225, 13.641114], [3.370559, 4.543313, 12.751152], [3.372207, 1.956743, 11.849228], [5.612566, 3.252773, 10.904291], [1.131304, 0.660148, 10.011373], [3.381673, 1.951276, 9.111229], [5.612087, 3.253346, 8.166314], [1.130027, 0.63553, 7.28833], [3.396008, 1.943001, 6.508884], [5.615514, 5.836197, 17.490543], [7.858702, 7.129276, 18.727293], [10.09913, 8.422208, 19.462333], [5.620112, 5.833542, 20.375818], [7.858867, 7.128336, 21.325459], [10.1018, 8.420667, 22.227061], [3.380089, 4.542123, 0.437938], [5.618337, 5.834568, 1.359974], [7.856541, 7.126519, 2.2932], [3.40179, 4.554635, 3.184731], [5.618432, 5.834513, 3.980146], [7.822858, 7.10986, 5.22393], [7.853066, 7.131582, 16.243264], [5.612413, 8.425005, 15.492226], [5.612635, 5.83786, 14.593024], [7.853579, 7.1317, 13.641114], [5.612707, 8.426828, 12.751152], [5.612774, 5.837779, 11.851303], [7.851351, 7.130462, 10.904291], [3.374639, 4.545718, 10.011373], [5.612644, 5.837854, 9.103652], [7.850616, 7.130591, 8.166314], [3.395319, 4.559132, 7.28833], [5.6123, 5.838053, 6.479916], [-1.106292, 1.954832, 17.490345], [1.137509, 3.246945, 18.726993], [3.377218, 4.541048, 19.462053], [-1.103679, 1.955521, 20.375826], [1.13663, 3.247453, 21.325355], [3.377774, 4.543165, 22.226936], [5.618282, 0.65997, 0.450272], [7.848676, 1.94767, 1.352109], [10.100055, 3.247046, 2.262598], [5.617391, 0.660485, 3.245248], [7.834251, 1.938061, 3.949375], [10.096143, 3.249305, 5.222581], [1.131118, 3.250636, 16.242755], [7.852805, 4.544497, 15.492263], [7.852781, 1.956604, 14.593271], [1.131197, 3.250591, 13.643055], [7.85493, 4.54327, 12.751201], [7.853275, 1.956593, 11.849168], [1.131207, 3.250584, 10.898801], [5.612395, 0.663369, 9.998803], [7.843002, 1.9509, 9.111555], [1.130464, 3.251014, 8.199708], [5.611451, 0.663913, 7.22761], [7.827482, 1.942343, 6.508581], [1.134611, 5.83619, 17.490345], [3.37745, 7.128344, 18.7269], [5.617997, 8.422191, 19.462053], [1.135322, 5.833584, 20.375826], [3.377468, 7.128333, 21.323947], [5.616442, 8.420652, 22.226936], [7.856449, 4.542393, 0.438231], [10.099658, 5.846486, 1.352109], [12.343436, 7.126459, 2.292835], [7.834618, 4.554996, 3.185137], [10.100767, 5.863783, 3.949375], [12.372207, 7.109848, 5.223867], [3.371749, 7.131636, 16.243182], [10.093722, 8.425331, 15.491938], [10.093973, 5.838463, 14.593271], [3.371603, 7.131719, 13.641134], [10.094014, 8.425163, 12.74851], [10.094231, 5.838042, 11.849168], [3.374058, 7.130302, 10.904234], [7.850237, 4.545979, 10.011541], [10.094023, 5.849784, 9.111555], [3.373999, 7.130336, 8.166809], [7.828429, 4.55857, 7.288834], [10.093675, 5.867504, 6.508581]]}, "relaxed_by_dft_angstrom": {"symbols": ["W", "W", "W", "W", "W", "W", "W", "W", "W", "W", "W", "W", "W", "W", "W", "W", "W", "W", "W", "W", "W", "W", "W", "W", "W", "W", "W", "W", "W", "W", "W", "W", "W", "W", "W", "W", "W", "W", "W", "W", "W", "W", "W", "W", "W", "W", "W", "W", "W", "W", "W", "W", "W", "W", "W", "W", "W", "W", "W", "I", "W", "W", "W", "W", "W", "W", "W", "W", "W", "W", "W", "W", "W", "W", "W", "W", "W", "W", "W", "W", "W", "W", "W", "W", "W", "W", "W", "W", "W", "W", "W", "W", "W", "W", "W", "W"], "cell": [[8.96272, 0.0, 0.0], [4.48136, 7.761943, 0.0], [-2.24068, 1.293657, 22.683283]], "positions": [[3.374662, 1.955325, 17.497613], [5.612872, 3.24455, 18.722894], [7.857888, 4.541562, 19.445119], [3.376624, 1.954192, 20.373628], [5.617139, 3.247763, 21.320578], [7.858016, 4.541488, 22.227352], [1.13601, 0.659318, 0.440498], [3.389401, 1.946816, 1.338589], [5.617365, 3.248942, 2.284162], [1.136008, 0.633345, 3.160281], [3.408921, 1.935545, 3.944292], [5.615501, 3.310954, 5.222911], [5.616478, 3.253307, 16.24339], [3.373051, 4.543829, 15.499017], [3.373341, 1.956088, 14.602566], [5.613126, 3.250833, 13.643412], [3.370185, 4.541886, 12.759214], [3.373022, 1.956272, 11.85406], [5.613297, 3.251365, 10.914107], [1.131965, 0.661222, 10.009382], [3.385614, 1.949001, 9.126071], [5.613291, 3.250387, 8.174155], [1.132199, 0.636007, 7.306491], [3.406057, 1.937199, 6.516373], [5.613508, 5.837355, 17.487598], [7.858625, 7.134309, 18.722894], [10.099196, 8.422171, 19.460313], [5.621566, 5.832703, 20.365563], [7.857977, 7.129007, 21.320578], [10.100543, 8.421393, 22.214714], [3.377711, 4.542058, 0.440498], [5.617289, 5.835172, 1.350898], [7.857069, 7.128222, 2.284162], [3.400203, 4.555046, 3.160281], [5.616942, 5.835372, 3.974795], [7.802432, 7.09883, 5.222911], [7.852844, 7.126807, 16.24339], [5.613506, 8.424411, 15.499017], [5.61239, 5.838001, 14.594389], [7.853311, 7.130947, 13.643412], [5.613756, 8.427864, 12.759214], [5.613, 5.837648, 11.846777], [7.852936, 7.130532, 10.914107], [3.37404, 4.544608, 10.009382], [5.613099, 5.837591, 9.114408], [7.85378, 7.131027, 8.174155], [3.395993, 4.557013, 7.306491], [5.613899, 5.837129, 6.486209], [-1.106705, 1.953301, 17.490493], [1.140526, 3.245204, 18.721317], [3.376629, 4.542485, 19.459019], [-1.1044, 1.958914, 20.366245], [1.136116, 3.24775, 21.320061], [3.376808, 4.543526, 22.214499], [5.617351, 0.660508, 0.44634], [7.845222, 1.946842, 1.338569], [10.09885, 3.247742, 2.279111], [5.617013, 0.660703, 3.251629], [7.825568, 1.93568, 3.943669], [10.096557, 3.249066, 5.230053], [1.128595, 3.252092, 16.241507], [7.853553, 4.544065, 15.495175], [7.852782, 1.955181, 14.598459], [1.132008, 3.250122, 13.645029], [7.856214, 4.542528, 12.758003], [7.853362, 1.956132, 11.853343], [1.131793, 3.250246, 10.905042], [5.613331, 0.662829, 10.003987], [7.841223, 1.948741, 9.12561], [1.132055, 3.250094, 8.182741], [5.613744, 0.66259, 7.219169], [7.821083, 1.937144, 6.515806], [1.135731, 5.837314, 17.490493], [3.376049, 7.129153, 18.724412], [5.616459, 8.421984, 19.459019], [1.132022, 5.832512, 20.366245], [3.376606, 7.128831, 21.327639], [5.615647, 8.421309, 22.214499], [7.856932, 4.542114, 0.44059], [10.098649, 5.849891, 1.338569], [12.340335, 7.128249, 2.284323], [7.834164, 4.555259, 3.160134], [10.098488, 5.872492, 3.943669], [12.391068, 7.098958, 5.223271], [3.373598, 7.130568, 16.245158], [10.094436, 8.424919, 15.499008], [10.095207, 5.839174, 14.598459], [3.373111, 7.130849, 13.644364], [10.093878, 8.425241, 12.756929], [10.094673, 5.838196, 11.853343], [3.373504, 7.130622, 10.914646], [7.852582, 4.544625, 10.00888], [10.095004, 5.852405, 9.12561], [3.372976, 7.130927, 8.174185], [7.83127, 4.55693, 7.306784], [10.094978, 5.875645, 6.515806]]}}, {"cell": "Σ3(111) tilt boundary with one I", "site": "in place of one W, 0.5 Å from site 2, 3 neighbours at 2.67 Å and the next at 3.03", "energy_from_the_grain_eV": -1.833, "k_mesh": [5, 5, 2], "energy_eV": -995245.0898232972, "stress_GPa": [[2.2832, 0.0013, -0.0006], [0.0013, 2.2847, 0.0003], [-0.0006, 0.0003, -0.3607]], "total_site_moment_bohr_magnetons": 0.0, "start_made_by": "relaxation in the learned potential PET-OMat", "start_angstrom": {"symbols": ["W", "W", "W", "W", "W", "W", "W", "W", "W", "W", "W", "W", "W", "W", "W", "W", "W", "W", "W", "W", "W", "W", "W", "W", "W", "W", "W", "W", "W", "W", "W", "W", "W", "W", "W", "W", "W", "W", "W", "W", "W", "W", "W", "W", "W", "W", "W", "W", "W", "W", "W", "W", "W", "W", "W", "W", "W", "W", "W", "W", "W", "W", "W", "W", "W", "W", "W", "W", "W", "W", "I", "W", "W", "W", "W", "W", "W", "W", "W", "W", "W", "W", "W", "W", "W", "W", "W", "W", "W", "W", "W", "W", "W", "W", "W", "W"], "cell": [[8.96272, 0.0, 0.0], [4.48136, 7.761943, 0.0], [-2.24068, 1.293657, 22.683283]], "positions": [[3.374623, 1.955347, 17.497385], [5.61498, 3.24983, 18.7379], [7.854882, 4.543297, 19.4768], [3.373949, 1.955737, 20.389925], [5.614362, 3.249687, 21.338531], [7.855147, 4.543143, 22.24828], [1.133204, 0.665116, 0.462569], [3.373167, 1.956188, 1.371114], [5.614434, 3.250202, 2.312282], [1.133082, 0.669994, 3.228986], [3.379257, 1.952671, 3.980127], [5.615553, 3.340464, 5.184276], [5.615174, 3.249258, 16.250333], [3.375159, 4.542943, 15.496498], [3.377917, 1.953445, 14.596314], [5.615663, 3.247806, 13.641288], [3.373306, 4.541255, 12.751425], [3.372273, 1.956705, 11.858858], [5.615897, 3.250303, 10.89803], [1.134184, 0.664076, 10.015763], [3.376245, 1.95441, 9.124327], [5.615817, 3.273699, 8.166042], [1.134276, 0.657472, 7.258065], [3.311656, 1.991701, 6.498231], [5.615525, 5.836191, 17.497151], [7.855106, 7.129843, 18.7379], [10.095928, 8.424057, 19.475345], [5.614668, 5.836686, 20.392474], [7.854922, 7.130449, 21.338531], [10.096307, 8.423838, 22.244837], [3.371286, 4.541589, 0.462569], [5.614279, 5.83691, 1.36933], [7.854511, 7.13013, 2.312282], [3.367001, 4.539255, 3.228986], [5.614593, 5.836729, 3.977574], [7.776901, 7.08403, 5.184276], [7.8557, 7.129961, 16.250333], [5.615328, 8.423029, 15.496498], [5.615767, 5.836051, 14.593317], [7.857201, 7.130264, 13.641288], [5.615863, 8.425478, 12.751425], [5.615876, 5.835988, 11.845927], [7.855156, 7.128812, 10.89803], [3.372677, 4.541259, 10.015763], [5.615936, 5.835953, 9.094666], [7.834854, 7.117184, 8.166042], [3.378441, 4.544481, 7.258065], [5.615085, 5.836445, 6.474447], [-1.106455, 1.955432, 17.497444], [1.132713, 3.249714, 18.738357], [3.37368, 4.543627, 19.475385], [-1.10758, 1.955863, 20.392519], [1.132745, 3.249697, 21.338546], [3.37381, 4.543733, 22.244745], [5.614426, 0.662196, 0.455961], [7.855567, 1.956099, 1.371044], [10.095915, 3.249436, 2.337285], [5.614348, 0.662242, 3.203646], [7.851316, 1.952853, 3.979179], [10.096629, 3.249024, 5.246515], [1.133943, 3.249005, 16.250811], [7.855486, 4.542948, 15.496692], [7.85365, 1.953561, 14.596247], [1.13437, 3.248759, 13.647363], [7.858433, 4.541248, 12.751536], [7.859561, 1.956593, 11.85881], [1.134382, 3.248751, 10.890351], [5.615493, 0.66158, 10.015283], [7.854374, 1.954539, 9.123953], [1.134444, 3.248716, 8.165784], [5.616752, 0.660852, 6.61996], [7.920842, 1.992228, 6.496998], [1.13401, 5.836032, 17.497444], [3.373967, 7.130355, 18.736901], [5.613995, 8.423967, 19.475385], [1.133075, 5.836791, 20.392519], [3.373536, 7.130603, 21.337049], [5.613968, 8.423801, 22.244745], [7.857699, 4.541671, 0.462577], [10.095805, 5.836304, 1.371044], [12.337186, 7.130067, 2.312463], [7.861521, 4.539464, 3.228376], [10.096489, 5.841608, 3.979179], [12.416906, 7.084041, 5.185268], [3.374769, 7.129892, 16.249657], [10.096669, 8.42363, 15.499708], [10.097043, 5.839232, 14.596247], [3.374104, 7.130275, 13.64083], [10.097289, 8.423272, 12.732611], [10.097374, 5.832598, 11.85881], [3.376378, 7.128963, 10.897356], [7.858569, 4.541168, 10.016286], [10.096557, 5.838116, 9.123953], [3.395502, 7.117922, 8.164893], [7.852755, 4.544525, 7.258158], [10.097153, 5.761709, 6.496998]]}, "relaxed_by_dft_angstrom": {"symbols": ["W", "W", "W", "W", "W", "W", "W", "W", "W", "W", "W", "W", "W", "W", "W", "W", "W", "W", "W", "W", "W", "W", "W", "W", "W", "W", "W", "W", "W", "W", "W", "W", "W", "W", "W", "W", "W", "W", "W", "W", "W", "W", "W", "W", "W", "W", "W", "W", "W", "W", "W", "W", "W", "W", "W", "W", "W", "W", "W", "W", "W", "W", "W", "W", "W", "W", "W", "W", "W", "W", "I", "W", "W", "W", "W", "W", "W", "W", "W", "W", "W", "W", "W", "W", "W", "W", "W", "W", "W", "W", "W", "W", "W", "W", "W", "W"], "cell": [[8.96272, 0.0, 0.0], [4.48136, 7.761943, 0.0], [-2.24068, 1.293657, 22.683283]], "positions": [[3.37273, 1.95644, 17.495751], [5.616716, 3.247986, 18.735912], [7.855305, 4.543053, 19.47407], [3.373988, 1.955714, 20.38525], [5.613819, 3.248581, 21.337979], [7.85531, 4.54305, 22.241756], [1.134111, 0.669328, 0.461496], [3.372374, 1.956646, 1.364713], [5.615092, 3.251588, 2.305305], [1.133607, 0.668115, 3.217245], [3.394556, 1.943839, 3.977489], [5.615331, 3.33699, 5.189339], [5.615224, 3.254204, 16.252844], [3.374439, 4.542626, 15.500463], [3.380612, 1.95189, 14.600719], [5.61515, 3.248684, 13.644429], [3.370867, 4.540435, 12.757312], [3.370994, 1.957442, 11.856685], [5.615295, 3.254114, 10.907906], [1.133918, 0.673342, 10.014266], [3.383026, 1.950496, 9.120963], [5.615209, 3.301911, 8.176259], [1.133991, 0.656268, 7.264227], [3.312941, 1.99096, 6.48966], [5.616379, 5.835698, 17.488272], [7.857571, 7.129261, 18.735912], [10.097007, 8.423434, 19.470082], [5.615437, 5.836241, 20.382652], [7.855607, 7.131473, 21.337979], [10.097732, 8.423016, 22.236846], [3.368092, 4.538697, 0.461496], [5.614713, 5.836659, 1.362871], [7.853641, 7.128867, 2.305305], [3.368891, 4.539741, 3.217245], [5.614826, 5.836594, 3.972803], [7.779799, 7.085959, 5.189339], [7.85144, 7.127445, 16.252844], [5.615242, 8.42381, 15.500463], [5.614951, 5.836522, 14.592596], [7.856184, 7.130269, 13.644429], [5.615353, 8.427999, 12.757312], [5.615411, 5.836256, 11.84738], [7.851554, 7.127428, 10.907906], [3.36452, 4.536857, 10.014266], [5.615254, 5.836347, 9.104885], [7.810117, 7.103604, 8.176259], [3.379342, 4.545331, 7.264227], [5.615385, 5.836272, 6.461137], [-1.10505, 1.957734, 17.491729], [1.131873, 3.250199, 18.731766], [3.374666, 4.543729, 19.467158], [-1.106662, 1.956188, 20.385689], [1.134854, 3.248479, 21.334542], [3.374671, 4.544697, 22.236362], [5.614495, 0.662157, 0.458202], [7.857624, 1.956429, 1.365083], [10.096337, 3.249193, 2.351123], [5.614893, 0.661927, 3.175924], [7.835439, 1.944015, 3.978235], [10.096122, 3.249317, 5.289982], [1.134156, 3.248881, 16.246177], [7.856134, 4.542574, 15.500189], [7.849968, 1.951509, 14.599831], [1.134003, 3.24897, 13.644234], [7.859728, 4.540499, 12.757088], [7.859637, 1.957464, 11.856853], [1.133927, 3.249014, 10.890347], [5.615382, 0.661644, 10.016212], [7.847773, 1.95049, 9.121292], [1.133915, 3.249021, 8.158291], [5.615014, 0.661857, 6.688224], [7.917123, 1.990695, 6.490486], [1.132719, 5.833664, 17.491729], [3.372483, 7.131211, 18.737786], [5.6144, 8.423062, 19.467158], [1.133252, 5.835834, 20.385689], [3.374324, 7.130149, 21.339448], [5.613564, 8.422574, 22.236362], [7.861766, 4.539323, 0.461692], [10.096547, 5.834357, 1.365083], [12.33899, 7.129025, 2.304792], [7.860951, 4.539793, 3.216213], [10.096205, 5.859776, 3.978235], [12.413036, 7.086275, 5.188802], [3.379122, 7.127378, 16.254753], [10.096657, 8.423636, 15.514837], [10.096979, 5.843447, 14.599831], [3.374438, 7.130083, 13.644591], [10.096681, 8.423623, 12.733356], [10.096656, 5.832096, 11.856853], [3.3791, 7.127391, 10.9081], [7.866163, 4.536784, 10.014107], [10.096764, 5.845858, 9.121292], [3.420597, 7.103433, 8.176244], [7.851188, 4.54543, 7.264278], [10.096621, 5.765696, 6.490486]]}}, {"cell": "Σ3(111) tilt boundary with one I", "site": "in place of one W, 0.0 Å from site 1, with like sites only 2.49 Å apart, 11 neighbours at 2.51–3.10 Å and the next at 4.17", "energy_from_the_grain_eV": -1.323, "k_mesh": [5, 5, 2], "energy_eV": -995244.5773022447, "stress_GPa": [[2.3148, 0.0003, -0.0002], [0.0003, 2.3151, 0.0001], [-0.0002, 0.0001, -0.444]], "total_site_moment_bohr_magnetons": 0.0, "start_made_by": "relaxation in the learned potential PET-OMat", "start_angstrom": {"symbols": ["W", "I", "W", "W", "W", "W", "W", "W", "W", "W", "W", "W", "W", "W", "W", "W", "W", "W", "W", "W", "W", "W", "W", "W", "W", "W", "W", "W", "W", "W", "W", "W", "W", "W", "W", "W", "W", "W", "W", "W", "W", "W", "W", "W", "W", "W", "W", "W", "W", "W", "W", "W", "W", "W", "W", "W", "W", "W", "W", "W", "W", "W", "W", "W", "W", "W", "W", "W", "W", "W", "W", "W", "W", "W", "W", "W", "W", "W", "W", "W", "W", "W", "W", "W", "W", "W", "W", "W", "W", "W", "W", "W", "W", "W", "W", "W"], "cell": [[8.96272, 0.0, 0.0], [4.48136, 7.761943, 0.0], [-2.24068, 1.293657, 22.683283]], "positions": [[3.296191, 1.90924, 17.425429], [5.615341, 3.248982, 18.735041], [7.8934, 4.566611, 19.502875], [3.345627, 1.940472, 20.41374], [5.613076, 3.250291, 21.369648], [7.856312, 4.54434, 22.258409], [1.134879, 0.66115, 0.486346], [3.373082, 1.953809, 1.38586], [5.614016, 3.249747, 2.333881], [1.130728, 0.663547, 3.247791], [3.373488, 1.956052, 3.989412], [5.615071, 3.249139, 5.22644], [5.615843, 3.248693, 16.213834], [3.375585, 4.542106, 15.482784], [3.376175, 1.95519, 14.561791], [5.61634, 3.248407, 13.617603], [3.375152, 4.542357, 12.72712], [3.377186, 1.955306, 11.827013], [5.616413, 3.248364, 10.873989], [1.135222, 0.660952, 9.978034], [3.374967, 1.954387, 9.08384], [5.616252, 3.248457, 8.133745], [1.134471, 0.661384, 7.231629], [3.374986, 1.955313, 6.477269], [5.616016, 5.927296, 17.425429], [7.861595, 7.126736, 18.744448], [10.09463, 8.379253, 19.502875], [5.613688, 5.868869, 20.41374], [7.849433, 7.133757, 21.360602], [10.095373, 8.422509, 22.258409], [3.373266, 4.543445, 0.476134], [5.615865, 5.838424, 1.38586], [7.854672, 7.130734, 2.335455], [3.373126, 4.543525, 3.248305], [5.614125, 5.83695, 3.989412], [7.856145, 7.129883, 5.228318], [7.851134, 7.132776, 16.241102], [5.616118, 8.423163, 15.462942], [5.616215, 5.835054, 14.561791], [7.857295, 7.129218, 13.623603], [5.616471, 8.422959, 12.719527], [5.616621, 5.834121, 11.827013], [7.858158, 7.12872, 10.878022], [3.375522, 4.542143, 9.977931], [5.616306, 5.8365, 9.08384], [7.856821, 7.129492, 8.133521], [3.374872, 4.542518, 7.231823], [5.615514, 5.836022, 6.477269], [-1.02853, 1.910194, 17.426489], [1.1322, 3.257833, 18.744759], [3.333333, 4.5665, 19.501203], [-1.082123, 1.941137, 20.413161], [1.132406, 3.244082, 21.36046], [3.371783, 4.5443, 22.258296], [5.611505, 0.66096, 0.486586], [7.854347, 1.956292, 1.382344], [10.09529, 3.249795, 2.33417], [5.615546, 0.663583, 3.247912], [7.854872, 1.955988, 3.993964], [10.09725, 3.249071, 5.226908], [1.134354, 3.242299, 16.241226], [7.856562, 4.542025, 15.482419], [7.856341, 1.95514, 14.562191], [1.134928, 3.248711, 13.62358], [7.85793, 4.542399, 12.727056], [7.856053, 1.955308, 11.827252], [1.1353, 3.249446, 10.87806], [5.616393, 0.660649, 9.977998], [7.857572, 1.954429, 9.08517], [1.134715, 3.24846, 8.133458], [5.615536, 0.661246, 7.231884], [7.856063, 1.955302, 6.479653], [1.134079, 5.836241, 17.471201], [3.366105, 7.127071, 18.744759], [5.613688, 8.424565, 19.475695], [1.132415, 5.837201, 20.409115], [3.378118, 7.133768, 21.36046], [5.613819, 8.42449, 22.247077], [7.854716, 4.546316, 0.486586], [10.093016, 5.838425, 1.385973], [12.335972, 7.13077, 2.33417], [7.854465, 4.541505, 3.247912], [10.095664, 5.836896, 3.989606], [12.337579, 7.129434, 5.226908], [3.380636, 7.132973, 16.241226], [10.097504, 8.42345, 15.482419], [10.098009, 5.835542, 14.581067], [3.37537, 7.12927, 13.62358], [10.097864, 8.422079, 12.727056], [10.098005, 5.835544, 11.828353], [3.374919, 7.12858, 10.87806], [7.85743, 4.542238, 9.977998], [10.097634, 5.835758, 9.084343], [3.375482, 7.12958, 8.133458], [7.856483, 4.542681, 7.231884], [10.096917, 5.836172, 6.477214]]}, "relaxed_by_dft_angstrom": {"symbols": ["W", "I", "W", "W", "W", "W", "W", "W", "W", "W", "W", "W", "W", "W", "W", "W", "W", "W", "W", "W", "W", "W", "W", "W", "W", "W", "W", "W", "W", "W", "W", "W", "W", "W", "W", "W", "W", "W", "W", "W", "W", "W", "W", "W", "W", "W", "W", "W", "W", "W", "W", "W", "W", "W", "W", "W", "W", "W", "W", "W", "W", "W", "W", "W", "W", "W", "W", "W", "W", "W", "W", "W", "W", "W", "W", "W", "W", "W", "W", "W", "W", "W", "W", "W", "W", "W", "W", "W", "W", "W", "W", "W", "W", "W", "W", "W"], "cell": [[8.96272, 0.0, 0.0], [4.48136, 7.761943, 0.0], [-2.24068, 1.293657, 22.683283]], "positions": [[3.298774, 1.91181, 17.426815], [5.614107, 3.249695, 18.742778], [7.89229, 4.564771, 19.527478], [3.347123, 1.940493, 20.411311], [5.614245, 3.249615, 21.400544], [7.859052, 4.545555, 22.260702], [1.13623, 0.66037, 0.494655], [3.373556, 1.953504, 1.387221], [5.614067, 3.249718, 2.340719], [1.130703, 0.663561, 3.242254], [3.3741, 1.955373, 3.99147], [5.615071, 3.249139, 5.231324], [5.615987, 3.24861, 16.228283], [3.368537, 4.546175, 15.470635], [3.380933, 1.958293, 14.553804], [5.615868, 3.248678, 13.610213], [3.373186, 4.543492, 12.724724], [3.376799, 1.956014, 11.82281], [5.615599, 3.248833, 10.875828], [1.134717, 0.661243, 9.97449], [3.374821, 1.954929, 9.079529], [5.61667, 3.248215, 8.126592], [1.13473, 0.661236, 7.22353], [3.374239, 1.954825, 6.475734], [5.615083, 5.923775, 17.426815], [7.868931, 7.122501, 18.737646], [10.095669, 8.381136, 19.527478], [5.614417, 5.867562, 20.411311], [7.849699, 7.133604, 21.366926], [10.095692, 8.419528, 22.260702], [3.373577, 4.543266, 0.488721], [5.616366, 5.838165, 1.387221], [7.854821, 7.130647, 2.336435], [3.37377, 4.543154, 3.247727], [5.615019, 5.836759, 3.99147], [7.856419, 7.129724, 5.227039], [7.84997, 7.133448, 16.234249], [5.615866, 8.423308, 15.44533], [5.615907, 5.829382, 14.553804], [7.856565, 7.12964, 13.614372], [5.615876, 8.423303, 12.717391], [5.615814, 5.834101, 11.82281], [7.856541, 7.129654, 10.875683], [3.375806, 4.541979, 9.973616], [5.615764, 5.836356, 9.079529], [7.856432, 7.129717, 8.127875], [3.374953, 4.542471, 7.225434], [5.615563, 5.836913, 6.475734], [-1.031357, 1.911827, 17.426049], [1.133069, 3.265679, 18.738072], [3.33646, 4.564695, 19.527432], [-1.081187, 1.940596, 20.410878], [1.133014, 3.24346, 21.367017], [3.369536, 4.545599, 22.260551], [5.611037, 0.660337, 0.494823], [7.855151, 1.955828, 1.385939], [10.09581, 3.249576, 2.341152], [5.616794, 0.663728, 3.241544], [7.854562, 1.956168, 3.997108], [10.096407, 3.249715, 5.22983], [1.134439, 3.241234, 16.234719], [7.863117, 4.546309, 15.47067], [7.850873, 1.958298, 14.553805], [1.134356, 3.248703, 13.614452], [7.858483, 4.543502, 12.724197], [7.854956, 1.95594, 11.822954], [1.134769, 3.248796, 10.875682], [5.615657, 0.661949, 9.973496], [7.85688, 1.954829, 9.082258], [1.133776, 3.248149, 8.128385], [5.615541, 0.660939, 7.225272], [7.857422, 1.954517, 6.478957], [1.133614, 5.836509, 17.503782], [3.359745, 7.122396, 18.738072], [5.614289, 8.424219, 19.484549], [1.132852, 5.836949, 20.429449], [3.37896, 7.133553, 21.367017], [5.614291, 8.424217, 22.243343], [7.855021, 4.547033, 0.494823], [10.093685, 5.838038, 1.387374], [12.336422, 7.13043, 2.341152], [7.854963, 4.540351, 3.241544], [10.094903, 5.837335, 3.991909], [12.336599, 7.129843, 5.22983], [3.3816, 7.133431, 16.234719], [10.097071, 8.415631, 15.47067], [10.097164, 5.83603, 14.575185], [3.375091, 7.12977, 13.614452], [10.097185, 8.421048, 12.724197], [10.097349, 5.835923, 11.824067], [3.375216, 7.129365, 10.875682], [7.855936, 4.542226, 9.973496], [10.097371, 5.83591, 9.082989], [3.375281, 7.130548, 8.128385], [7.856752, 4.542831, 7.225272], [10.097452, 5.835864, 6.477246]]}}, {"cell": "clean Σ5(310) tilt boundary", "k_mesh": [4, 3, 2], "energy_eV": -1122879.6833611936, "stress_GPa": [[5.3505, -0.0, -0.0], [-0.0, 3.3657, -0.0], [-0.0, -0.0, 0.2856]], "total_site_moment_bohr_magnetons": 0.0, "start_made_by": "relaxation in the learned potential PET-OMat", "start_angstrom": {"symbols": ["W", "W", "W", "W", "W", "W", "W", "W", "W", "W", "W", "W", "W", "W", "W", "W", "W", "W", "W", "W", "W", "W", "W", "W", "W", "W", "W", "W", "W", "W", "W", "W", "W", "W", "W", "W", "W", "W", "W", "W", "W", "W", "W", "W", "W", "W", "W", "W", "W", "W", "W", "W", "W", "W", "W", "W", "W", "W", "W", "W", "W", "W", "W", "W", "W", "W", "W", "W", "W", "W", "W", "W", "W", "W", "W", "W", "W", "W", "W", "W", "W", "W", "W", "W", "W", "W", "W", "W", "W", "W", "W", "W", "W", "W", "W", "W", "W", "W", "W", "W", "W", "W", "W", "W", "W", "W", "W", "W"], "cell": [[9.5064, 0.0, 0.0], [0.0, 10.020625, -0.0], [0.0, 0.0, 18.675206]], "positions": [[2.373036, 4.049415, 14.532093], [3.667235, 2.016267, 15.774028], [3.725442, 5.015273, 16.673245], [2.123932, 3.023642, 17.701114], [0.545757, 0.999343, 0.038928], [3.714557, 4.023416, 1.012449], [2.123932, 1.999118, 2.02547], [2.141042, 5.017799, 3.053339], [3.667235, 3.006492, 3.952556], [1.078836, 2.016267, 13.290159], [2.605029, 0.00496, 12.390942], [2.622139, 3.023642, 11.363073], [1.031514, 0.999343, 10.350052], [8.953514, 9.033728, 9.376531], [2.622139, 1.999118, 8.363511], [1.020629, 0.007487, 7.335642], [1.078836, 3.006492, 6.436425], [2.373036, 0.973344, 5.19449], [3.957436, 9.059728, 14.532093], [5.251635, 7.02658, 15.774028], [5.309842, 0.00496, 16.673245], [3.708332, 8.033954, 17.701114], [2.130157, 6.009656, 0.038928], [5.298957, 9.033728, 1.012449], [3.708332, 7.00943, 2.02547], [3.725442, 0.007487, 3.053339], [5.251635, 8.016805, 3.952556], [2.663236, 7.02658, 13.290159], [4.189429, 5.015273, 12.390942], [4.206539, 8.033954, 11.363073], [2.615914, 6.009656, 10.350052], [1.031514, 4.023416, 9.376531], [4.206539, 7.00943, 8.363511], [2.605029, 5.017799, 7.335642], [2.663236, 8.016805, 6.436425], [3.957436, 5.983657, 5.19449], [5.541836, 4.049415, 14.532093], [6.836035, 2.016267, 15.774028], [6.894242, 5.015273, 16.673245], [5.292732, 3.023642, 17.701114], [3.714557, 0.999343, 0.038928], [6.883357, 4.023416, 1.012449], [5.292732, 1.999118, 2.02547], [5.309842, 5.017799, 3.053339], [6.836035, 3.006492, 3.952556], [4.247636, 2.016267, 13.290159], [5.773829, 0.00496, 12.390942], [5.790939, 3.023642, 11.363073], [4.200314, 0.999343, 10.350052], [2.615914, 9.033728, 9.376531], [5.790939, 1.999118, 8.363511], [4.189429, 0.007487, 7.335642], [4.247636, 3.006492, 6.436425], [5.541836, 0.973344, 5.19449], [7.126236, 9.059728, 14.532093], [8.420435, 7.02658, 15.774028], [8.478642, 0.00496, 16.673245], [6.877132, 8.033954, 17.701114], [5.298957, 6.009656, 0.038928], [8.467757, 9.033728, 1.012449], [6.877132, 7.00943, 2.02547], [6.894242, 0.007487, 3.053339], [8.420435, 8.016805, 3.952556], [5.832036, 7.02658, 13.290159], [7.358229, 5.015273, 12.390942], [7.375339, 8.033954, 11.363073], [5.784714, 6.009656, 10.350052], [4.200314, 4.023416, 9.376531], [7.375339, 7.00943, 8.363511], [5.773829, 5.017799, 7.335642], [5.832036, 8.016805, 6.436425], [7.126236, 5.983657, 5.19449], [8.710636, 4.049415, 14.532093], [0.498435, 2.016267, 15.774028], [0.556642, 5.015273, 16.673245], [8.461532, 3.023642, 17.701114], [6.883357, 0.999343, 0.038928], [0.545757, 4.023416, 1.012449], [8.461532, 1.999118, 2.02547], [8.478642, 5.017799, 3.053339], [0.498435, 3.006492, 3.952556], [7.416436, 2.016267, 13.290159], [8.942629, 0.00496, 12.390942], [8.959739, 3.023642, 11.363073], [7.369114, 0.999343, 10.350052], [5.784714, 9.033728, 9.376531], [8.959739, 1.999118, 8.363511], [7.358229, 0.007487, 7.335642], [7.416436, 3.006492, 6.436425], [8.710636, 0.973344, 5.19449], [0.788636, 9.059728, 14.532093], [2.082835, 7.02658, 15.774028], [2.141042, 0.00496, 16.673245], [0.539532, 8.033954, 17.701114], [8.467757, 6.009656, 0.038928], [2.130157, 9.033728, 1.012449], [0.539532, 7.00943, 2.02547], [0.556642, 0.007487, 3.053339], [2.082835, 8.016805, 3.952556], [9.000836, 7.02658, 13.290159], [1.020629, 5.015273, 12.390942], [1.037739, 8.033954, 11.363073], [8.953514, 6.009656, 10.350052], [7.369114, 4.023416, 9.376531], [1.037739, 7.00943, 8.363511], [8.942629, 5.017799, 7.335642], [9.000836, 8.016805, 6.436425], [0.788636, 5.983657, 5.19449]]}, "relaxed_by_dft_angstrom": {"symbols": ["W", "W", "W", "W", "W", "W", "W", "W", "W", "W", "W", "W", "W", "W", "W", "W", "W", "W", "W", "W", "W", "W", "W", "W", "W", "W", "W", "W", "W", "W", "W", "W", "W", "W", "W", "W", "W", "W", "W", "W", "W", "W", "W", "W", "W", "W", "W", "W", "W", "W", "W", "W", "W", "W", "W", "W", "W", "W", "W", "W", "W", "W", "W", "W", "W", "W", "W", "W", "W", "W", "W", "W", "W", "W", "W", "W", "W", "W", "W", "W", "W", "W", "W", "W", "W", "W", "W", "W", "W", "W", "W", "W", "W", "W", "W", "W", "W", "W", "W", "W", "W", "W", "W", "W", "W", "W", "W", "W"], "cell": [[9.5064, 0.0, 0.0], [0.0, 10.020625, 0.0], [0.0, 0.0, 18.675206]], "positions": [[2.373036, 4.037517, 14.532093], [3.594431, 2.003115, 15.765223], [3.662428, 5.007804, 16.67887], [2.076861, 3.022158, 17.704202], [0.490946, 1.002311, 0.036377], [3.659746, 4.020448, 1.015001], [2.076861, 2.000601, 2.022382], [2.078028, 5.025268, 3.047714], [3.594431, 3.019645, 3.961361], [1.15164, 2.003115, 13.298964], [2.668043, -0.002508, 12.385317], [2.66921, 3.022158, 11.359985], [1.086325, 1.002311, 10.352604], [9.008325, 9.030761, 9.37398], [2.66921, 2.000601, 8.366599], [1.083643, 0.014955, 7.341267], [1.15164, 3.019645, 6.42762], [2.373036, 0.985242, 5.19449], [3.957436, 9.047829, 14.532093], [5.178831, 7.013427, 15.765223], [5.246828, -0.002508, 16.67887], [3.661261, 8.032471, 17.704202], [2.075346, 6.012623, 0.036377], [5.244146, 9.030761, 1.015001], [3.661261, 7.010914, 2.022382], [3.662428, 0.014955, 3.047714], [5.178831, 8.029957, 3.961361], [2.73604, 7.013427, 13.298964], [4.252443, 5.007804, 12.385317], [4.25361, 8.032471, 11.359985], [2.670725, 6.012623, 10.352604], [1.086325, 4.020448, 9.37398], [4.25361, 7.010914, 8.366599], [2.668043, 5.025268, 7.341267], [2.73604, 8.029957, 6.42762], [3.957436, 5.995555, 5.19449], [5.541836, 4.037517, 14.532093], [6.763231, 2.003115, 15.765223], [6.831228, 5.007804, 16.67887], [5.245661, 3.022158, 17.704202], [3.659746, 1.002311, 0.036377], [6.828546, 4.020448, 1.015001], [5.245661, 2.000601, 2.022382], [5.246828, 5.025268, 3.047714], [6.763231, 3.019645, 3.961361], [4.32044, 2.003115, 13.298964], [5.836843, -0.002508, 12.385317], [5.83801, 3.022158, 11.359985], [4.255125, 1.002311, 10.352604], [2.670725, 9.030761, 9.37398], [5.83801, 2.000601, 8.366599], [4.252443, 0.014955, 7.341267], [4.32044, 3.019645, 6.42762], [5.541836, 0.985242, 5.19449], [7.126236, 9.047829, 14.532093], [8.347631, 7.013427, 15.765223], [8.415628, -0.002508, 16.67887], [6.830061, 8.032471, 17.704202], [5.244146, 6.012623, 0.036377], [8.412946, 9.030761, 1.015001], [6.830061, 7.010914, 2.022382], [6.831228, 0.014955, 3.047714], [8.347631, 8.029957, 3.961361], [5.90484, 7.013427, 13.298964], [7.421243, 5.007804, 12.385317], [7.42241, 8.032471, 11.359985], [5.839525, 6.012623, 10.352604], [4.255125, 4.020448, 9.37398], [7.42241, 7.010914, 8.366599], [5.836843, 5.025268, 7.341267], [5.90484, 8.029957, 6.42762], [7.126236, 5.995555, 5.19449], [8.710636, 4.037517, 14.532093], [0.425631, 2.003115, 15.765223], [0.493628, 5.007804, 16.67887], [8.414461, 3.022158, 17.704202], [6.828546, 1.002311, 0.036377], [0.490946, 4.020448, 1.015001], [8.414461, 2.000601, 2.022382], [8.415628, 5.025268, 3.047714], [0.425631, 3.019645, 3.961361], [7.48924, 2.003115, 13.298964], [9.005643, -0.002508, 12.385317], [9.00681, 3.022158, 11.359985], [7.423925, 1.002311, 10.352604], [5.839525, 9.030761, 9.37398], [9.00681, 2.000601, 8.366599], [7.421243, 0.014955, 7.341267], [7.48924, 3.019645, 6.42762], [8.710636, 0.985242, 5.19449], [0.788636, 9.047829, 14.532093], [2.010031, 7.013427, 15.765223], [2.078028, -0.002508, 16.67887], [0.492461, 8.032471, 17.704202], [8.412946, 6.012623, 0.036377], [2.075346, 9.030761, 1.015001], [0.492461, 7.010914, 2.022382], [0.493628, 0.014955, 3.047714], [2.010031, 8.029957, 3.961361], [9.07364, 7.013427, 13.298964], [1.083643, 5.007804, 12.385317], [1.08481, 8.032471, 11.359985], [9.008325, 6.012623, 10.352604], [7.423925, 4.020448, 9.37398], [1.08481, 7.010914, 8.366599], [9.005643, 5.025268, 7.341267], [9.07364, 8.029957, 6.42762], [0.788636, 5.995555, 5.19449]]}}, {"cell": "Σ5(310) tilt boundary with one I", "site": "in place of one W, 0.3 Å from site 2, 14 neighbours at 2.67–3.61 Å and the next at 3.98", "energy_from_the_grain_eV": -2.029, "k_mesh": [4, 3, 2], "energy_eV": -1120006.9296361946, "stress_GPa": [[4.6901, 0.0381, -0.4616], [0.0381, 2.5289, -0.0962], [-0.4616, -0.0962, -0.9945]], "total_site_moment_bohr_magnetons": 0.0, "start_made_by": "relaxation in the learned potential PET-OMat", "start_angstrom": {"symbols": ["W", "W", "W", "W", "W", "W", "W", "W", "W", "W", "W", "W", "W", "W", "W", "W", "W", "W", "W", "W", "W", "W", "W", "W", "W", "W", "W", "W", "W", "W", "W", "W", "W", "W", "W", "W", "W", "W", "W", "W", "W", "W", "W", "W", "W", "W", "W", "W", "W", "W", "W", "W", "W", "W", "W", "W", "W", "W", "W", "W", "W", "W", "W", "W", "W", "W", "W", "W", "W", "W", "W", "I", "W", "W", "W", "W", "W", "W", "W", "W", "W", "W", "W", "W", "W", "W", "W", "W", "W", "W", "W", "W", "W", "W", "W", "W", "W", "W", "W", "W", "W", "W", "W", "W", "W", "W", "W", "W"], "cell": [[9.5064, 0.0, 0.0], [0.0, 10.020625, 0.0], [0.0, 0.0, 18.675206]], "positions": [[2.376259, 4.04282, 14.53942], [3.580513, 2.005, 15.765415], [3.646326, 5.010125, 16.675879], [2.057765, 3.021922, 17.69723], [0.473356, 1.005593, 0.041999], [3.62613, 4.016286, 1.001231], [2.048708, 2.012437, 2.029842], [2.051525, 5.030677, 3.043624], [3.581215, 3.02428, 3.970164], [1.171451, 2.005877, 13.309775], [2.688787, 0.003828, 12.393261], [2.694441, 3.025683, 11.379684], [1.117625, 1.01125, 10.366089], [9.045688, 9.045304, 9.39884], [2.701367, 2.015601, 8.374136], [1.114196, 0.021473, 7.354546], [1.173187, 3.028454, 6.433602], [2.37579, 0.991682, 5.2024], [3.960257, 9.058446, 14.538098], [5.161748, 7.019843, 15.762089], [5.232844, 0.001334, 16.679965], [3.63829, 8.03906, 17.699989], [2.047622, 6.017396, 0.035873], [5.21342, 9.04089, 1.002423], [3.622868, 7.020143, 2.007914], [3.635533, 0.019816, 3.048912], [5.113436, 8.074388, 3.946491], [2.759175, 7.019455, 13.310862], [4.271817, 5.013409, 12.399132], [4.281282, 8.040705, 11.371274], [2.703688, 6.020997, 10.368292], [1.11722, 4.024479, 9.390979], [4.2949, 7.026905, 8.377398], [2.708905, 5.035467, 7.364171], [2.769717, 8.03784, 6.434878], [3.898133, 5.982478, 5.168522], [5.544654, 4.03942, 14.537495], [6.751842, 2.004402, 15.765443], [6.818877, 5.011099, 16.673742], [5.2273, 3.022909, 17.699027], [3.633601, 1.006668, 0.036359], [6.806405, 4.020622, 0.992663], [5.220352, 1.993567, 2.011788], [5.189862, 5.018693, 2.961178], [6.747114, 2.954253, 3.935942], [4.339184, 2.005271, 13.30717], [5.855994, 0.004396, 12.392967], [5.863119, 3.027877, 11.372887], [4.28093, 1.010255, 10.360952], [2.704659, 9.039201, 9.382972], [5.866875, 2.001355, 8.378732], [4.285739, 0.017552, 7.343706], [4.35436, 3.039454, 6.435454], [5.53792, 0.984105, 5.19748], [7.130229, 9.05931, 14.539332], [8.333315, 7.020334, 15.764617], [8.40363, 0.000102, 16.685811], [6.811061, 8.037341, 17.702029], [5.212107, 6.015626, 0.007872], [8.393363, 9.033004, 1.018915], [6.783776, 7.038866, 1.968169], [6.812662, 0.006251, 3.047776], [8.280431, 7.996149, 3.981257], [5.926233, 7.021147, 13.312134], [7.441253, 5.014844, 12.403603], [7.44964, 8.041187, 11.374598], [5.867892, 6.022993, 10.385298], [4.279694, 4.023891, 9.397593], [7.483635, 7.037993, 8.417519], [5.889237, 5.046078, 7.448014], [5.964457, 8.035296, 6.440102], [6.897804, 5.752355, 5.102798], [8.715154, 4.040096, 14.541162], [0.4127, 2.004392, 15.767862], [0.481358, 5.009618, 16.680101], [8.399333, 3.023377, 17.704098], [6.80994, 1.003336, 0.033076], [0.469443, 4.021491, 1.014192], [8.396943, 1.988486, 2.020443], [8.380551, 5.038094, 2.973873], [0.388919, 3.041773, 3.9738], [7.50767, 2.005736, 13.309244], [9.026302, 0.004848, 12.397437], [9.033689, 3.026947, 11.375699], [7.450404, 1.009108, 10.367211], [5.868651, 9.039646, 9.387532], [9.035786, 1.999147, 8.382268], [7.447275, 0.017989, 7.355794], [7.518996, 2.996761, 6.446374], [8.721975, 0.985813, 5.206708], [0.792824, 9.058187, 14.54101], [1.993076, 7.019245, 15.765791], [2.063677, 0.000345, 16.684563], [0.473109, 8.036991, 17.707383], [8.39411, 6.018185, 0.017321], [2.046761, 9.034732, 1.021389], [0.457062, 7.01859, 2.031702], [0.463647, 0.008924, 3.067061], [1.97767, 8.034048, 3.971029], [9.097228, 7.019871, 13.313911], [1.106492, 5.013258, 12.400384], [1.115188, 8.042631, 11.378194], [9.045375, 6.021815, 10.391717], [7.457482, 4.026048, 9.407084], [1.127701, 7.022156, 8.392753], [9.081717, 5.026854, 7.420926], [9.144313, 8.057556, 6.451145], [0.836659, 6.001527, 5.240062]]}, "relaxed_by_dft_angstrom": {"symbols": ["W", "W", "W", "W", "W", "W", "W", "W", "W", "W", "W", "W", "W", "W", "W", "W", "W", "W", "W", "W", "W", "W", "W", "W", "W", "W", "W", "W", "W", "W", "W", "W", "W", "W", "W", "W", "W", "W", "W", "W", "W", "W", "W", "W", "W", "W", "W", "W", "W", "W", "W", "W", "W", "W", "W", "W", "W", "W", "W", "W", "W", "W", "W", "W", "W", "W", "W", "W", "W", "W", "W", "I", "W", "W", "W", "W", "W", "W", "W", "W", "W", "W", "W", "W", "W", "W", "W", "W", "W", "W", "W", "W", "W", "W", "W", "W", "W", "W", "W", "W", "W", "W", "W", "W", "W", "W", "W", "W"], "cell": [[9.5064, 0.0, 0.0], [0.0, 10.020625, 0.0], [0.0, 0.0, 18.675206]], "positions": [[2.37631, 4.045467, 14.538333], [3.579039, 2.003771, 15.765969], [3.645989, 5.008811, 16.678535], [2.056665, 3.020214, 17.695831], [0.474296, 1.003371, 0.042183], [3.630465, 4.018936, 1.001951], [2.0528, 2.00874, 2.027606], [2.062028, 5.027146, 3.041813], [3.603847, 3.017275, 3.971635], [1.170272, 2.008679, 13.310328], [2.690731, 0.005355, 12.393518], [2.694134, 3.027335, 11.378952], [1.115381, 1.015074, 10.361849], [9.042167, 9.050122, 9.398067], [2.69832, 2.017183, 8.373595], [1.107278, 0.021461, 7.352291], [1.156793, 3.030409, 6.433107], [2.376356, 0.991368, 5.202472], [3.961709, 9.057893, 14.534977], [5.159473, 7.018153, 15.761351], [5.232601, -0.00223, 16.681587], [3.638121, 8.036474, 17.697547], [2.047257, 6.017992, 0.03296], [5.218189, 9.042536, 1.003231], [3.618153, 7.023715, 2.001784], [3.643534, 0.015525, 3.050475], [5.112583, 8.069703, 3.947287], [2.760636, 7.023868, 13.312679], [4.273242, 5.015359, 12.401439], [4.280934, 8.041281, 11.370812], [2.702987, 6.025102, 10.371704], [1.110221, 4.029457, 9.387675], [4.299804, 7.024366, 8.371425], [2.704562, 5.042373, 7.368017], [2.770213, 8.044727, 6.439342], [3.852904, 5.966583, 5.153012], [5.547114, 4.039067, 14.536012], [6.749975, 2.000895, 15.764582], [6.819174, 5.0094, 16.673829], [5.227395, 3.020828, 17.696111], [3.635265, 1.00563, 0.038824], [6.814558, 4.017329, 0.994398], [5.225673, 1.991832, 2.008996], [5.200118, 5.017824, 2.96381], [6.762263, 2.934719, 3.929286], [4.337681, 2.008785, 13.306989], [5.857587, 0.006731, 12.393862], [5.864173, 3.030131, 11.375602], [4.280543, 1.01089, 10.361562], [2.70268, 9.043457, 9.385259], [5.863413, 2.006485, 8.378392], [4.281216, 0.018023, 7.345242], [4.337419, 3.041641, 6.444288], [5.526246, 0.99879, 5.196566], [7.131226, 9.057007, 14.540987], [8.330404, 7.018666, 15.766271], [8.403353, -0.002383, 16.686357], [6.810343, 8.035027, 17.701159], [5.214362, 6.015044, 0.009429], [8.395033, 9.034206, 1.018202], [6.777237, 7.034436, 1.976792], [6.821007, 0.000271, 3.053866], [8.301035, 7.995042, 3.976803], [5.9289, 7.025034, 13.311855], [7.442227, 5.015999, 12.407274], [7.449805, 8.044068, 11.377712], [5.865781, 6.026426, 10.385864], [4.277161, 4.026641, 9.402407], [7.494978, 7.038301, 8.413093], [5.894283, 5.040697, 7.450107], [5.94825, 8.037023, 6.451977], [6.864825, 5.798864, 5.082725], [8.715375, 4.040153, 14.540059], [0.412438, 2.001822, 15.767904], [0.481722, 5.00706, 16.680648], [8.398507, 3.021527, 17.700699], [6.811454, 1.003879, 0.034203], [0.471518, 4.019889, 1.013236], [8.402022, 1.988665, 2.020329], [8.385424, 5.021414, 2.979205], [0.413453, 3.035213, 3.969833], [7.510358, 2.005233, 13.311524], [9.028405, 0.004532, 12.394671], [9.032186, 3.028988, 11.377357], [7.448854, 1.012579, 10.365807], [5.867105, 9.04322, 9.388884], [9.029439, 2.000619, 8.379224], [7.438322, 0.014124, 7.346577], [7.508612, 2.989975, 6.443659], [8.730685, 0.993859, 5.210062], [0.790854, 9.060889, 14.543491], [1.990608, 7.019411, 15.764384], [2.063504, -0.001845, 16.686731], [0.473059, 8.033172, 17.709116], [8.394988, 6.016902, 0.018969], [2.04835, 9.033055, 1.022033], [0.452795, 7.010558, 2.040091], [0.467921, 0.002021, 3.067497], [1.982196, 8.035524, 3.972568], [9.100105, 7.023552, 13.315988], [1.107665, 5.014242, 12.398031], [1.115694, 8.044573, 11.378975], [9.041527, 6.026382, 10.391774], [7.451877, 4.027188, 9.40826], [1.132821, 7.027699, 8.397304], [9.071056, 5.032633, 7.417263], [9.144986, 8.049355, 6.441849], [0.864988, 5.988351, 5.248057]]}}, {"cell": "Σ5(310) tilt boundary with one I", "site": "in place of one W, 0.1 Å from site 1, with like sites only 2.57 Å apart, 13 neighbours at 2.59–3.59 Å and the next at 4.00", "energy_from_the_grain_eV": -1.887, "k_mesh": [4, 3, 2], "energy_eV": -1120006.7954847268, "stress_GPa": [[4.5977, 0.073, -0.3776], [0.073, 2.794, 0.4548], [-0.3776, 0.4548, -0.6947]], "total_site_moment_bohr_magnetons": 0.0, "start_made_by": "relaxation in the learned potential PET-OMat", "start_angstrom": {"symbols": ["W", "W", "W", "W", "W", "W", "W", "W", "W", "W", "W", "W", "W", "W", "W", "W", "W", "W", "W", "W", "W", "W", "W", "W", "W", "W", "W", "W", "W", "W", "W", "W", "W", "W", "W", "W", "W", "W", "W", "W", "W", "W", "W", "W", "W", "W", "W", "W", "W", "W", "W", "W", "W", "W", "W", "W", "W", "W", "W", "W", "W", "W", "W", "W", "W", "W", "W", "W", "W", "W", "W", "W", "W", "W", "W", "W", "W", "W", "W", "W", "W", "W", "W", "W", "W", "W", "W", "W", "W", "W", "W", "I", "W", "W", "W", "W", "W", "W", "W", "W", "W", "W", "W", "W", "W", "W", "W", "W"], "cell": [[9.5064, 0.0, 0.0], [0.0, 10.020625, 0.0], [0.0, 0.0, 18.675206]], "positions": [[2.384336, 3.968056, 14.525636], [3.639177, 1.981443, 15.781821], [3.728102, 4.936446, 16.745157], [2.102997, 2.989467, 17.72717], [0.513362, 0.981995, 0.045957], [3.688576, 3.985576, 1.0472], [2.095463, 1.9778, 2.035898], [2.093042, 5.012198, 3.059778], [3.610735, 3.006655, 3.970832], [1.119003, 2.022206, 13.289257], [2.645179, 0.038175, 12.357166], [2.645089, 3.054871, 11.354075], [1.06457, 1.025078, 10.344543], [8.984205, 9.051999, 9.364735], [2.653552, 2.018389, 8.366332], [1.067208, 0.027021, 7.340177], [1.139625, 3.029936, 6.434959], [2.374719, 0.986047, 5.202496], [4.025656, 9.192606, 14.465431], [5.274624, 6.995016, 15.804276], [5.275746, -0.022986, 16.701346], [3.681354, 7.999396, 17.7268], [2.101945, 5.971648, 0.099422], [5.263678, 9.007006, 1.026731], [3.683503, 6.992663, 2.048077], [3.674472, -0.000275, 3.058581], [5.196384, 8.022301, 3.966164], [2.658186, 7.076615, 13.225712], [4.214611, 5.04927, 12.40271], [4.227491, 8.060478, 11.350229], [2.647611, 6.033924, 10.344472], [1.065302, 4.040574, 9.380549], [4.236965, 7.026439, 8.370355], [2.652915, 5.036874, 7.34574], [2.724002, 8.038738, 6.432884], [3.9592, 5.99824, 5.205737], [5.546724, 4.055738, 14.538576], [6.789516, 1.993559, 15.775756], [6.861165, 4.979937, 16.704374], [5.280439, 2.995985, 17.727921], [3.683005, 0.979216, 0.051411], [6.85298, 3.998855, 1.032855], [5.266833, 1.976292, 2.035642], [5.2632, 5.010764, 3.070184], [6.781095, 3.008439, 3.967677], [4.286956, 2.029999, 13.294411], [5.814788, 0.030679, 12.384075], [5.814669, 3.051279, 11.365089], [4.237217, 1.027015, 10.348443], [2.652184, 9.051854, 9.36395], [5.822068, 2.019827, 8.369205], [4.237671, 0.028193, 7.3419], [4.309267, 3.032053, 6.436165], [5.543946, 0.988967, 5.202464], [7.129795, 9.077078, 14.525552], [8.303176, 7.002248, 15.75309], [8.446184, -0.021657, 16.683007], [6.856765, 8.013133, 17.724951], [5.269163, 5.98808, 0.065114], [8.43899, 9.008409, 1.019629], [6.849968, 6.993933, 2.033004], [6.84546, 0.002258, 3.066699], [8.363037, 8.020935, 3.964008], [5.858198, 7.048645, 13.304206], [7.389266, 5.038919, 12.404671], [7.393934, 8.057934, 11.354601], [5.81507, 6.033998, 10.361577], [4.234831, 4.042328, 9.382046], [7.403514, 7.025132, 8.369573], [5.822399, 5.038451, 7.349902], [5.89252, 8.038513, 6.43327], [7.127615, 5.996874, 5.205651], [8.721327, 4.060128, 14.541507], [0.449652, 1.995781, 15.771885], [0.514905, 4.965515, 16.736668], [8.435917, 2.994891, 17.72275], [6.85408, 0.968521, 0.051111], [0.506989, 3.987354, 1.042224], [8.432967, 1.977346, 2.033884], [8.431057, 5.011273, 3.066484], [0.442118, 3.006384, 3.969397], [7.466146, 2.03414, 13.299406], [8.979684, 0.024647, 12.370315], [8.980568, 3.0482, 11.36091], [7.40072, 1.028284, 10.34658], [5.821991, 9.053307, 9.368542], [8.989401, 2.018876, 8.367331], [7.405376, 0.02713, 7.343413], [7.477336, 3.030096, 6.434606], [8.712424, 0.985471, 5.201128], [0.785235, 9.182841, 14.463336], [2.064569, 6.920398, 15.728576], [2.10726, 0.006681, 16.678895], [0.518281, 7.999855, 17.703122], [8.440645, 5.991894, 0.054767], [2.0942, 9.00458, 1.021505], [0.507068, 6.993466, 2.043588], [0.507333, 0.000167, 3.055935], [2.024738, 8.020405, 3.968056], [9.019012, 7.06007, 13.279773], [1.049396, 5.0329, 12.399877], [1.056853, 8.056893, 11.337663], [8.982993, 6.032483, 10.353708], [7.402166, 4.041391, 9.38173], [1.066235, 7.024867, 8.366602], [8.989634, 5.036964, 7.347667], [9.060034, 8.037796, 6.431055], [0.789396, 5.995738, 5.204953]]}, "relaxed_by_dft_angstrom": {"symbols": ["W", "W", "W", "W", "W", "W", "W", "W", "W", "W", "W", "W", "W", "W", "W", "W", "W", "W", "W", "W", "W", "W", "W", "W", "W", "W", "W", "W", "W", "W", "W", "W", "W", "W", "W", "W", "W", "W", "W", "W", "W", "W", "W", "W", "W", "W", "W", "W", "W", "W", "W", "W", "W", "W", "W", "W", "W", "W", "W", "W", "W", "W", "W", "W", "W", "W", "W", "W", "W", "W", "W", "W", "W", "W", "W", "W", "W", "W", "W", "W", "W", "W", "W", "W", "W", "W", "W", "W", "W", "W", "W", "I", "W", "W", "W", "W", "W", "W", "W", "W", "W", "W", "W", "W", "W", "W", "W", "W"], "cell": [[9.5064, 0.0, 0.0], [0.0, 10.020625, 0.0], [0.0, 0.0, 18.675206]], "positions": [[2.387721, 3.989138, 14.535433], [3.619446, 1.981054, 15.773465], [3.741097, 4.935, 16.744144], [2.09193, 2.992177, 17.721869], [0.511056, 0.985171, 0.04462], [3.678955, 3.989455, 1.046226], [2.088482, 1.981112, 2.035945], [2.085115, 5.014702, 3.054575], [3.597568, 3.006318, 3.97208], [1.13815, 2.029276, 13.295774], [2.649798, 0.034114, 12.362312], [2.655895, 3.053951, 11.357504], [1.073359, 1.022951, 10.348317], [8.992993, 9.050954, 9.366461], [2.661014, 2.017322, 8.368034], [1.073368, 0.028009, 7.344109], [1.146509, 3.029907, 6.435191], [2.370261, 0.982412, 5.204432], [4.049353, 9.161607, 14.459947], [5.278642, 7.005443, 15.803038], [5.271697, -0.013955, 16.702986], [3.680763, 8.010714, 17.737359], [2.094596, 5.97917, 0.082789], [5.258303, 9.011602, 1.035086], [3.673422, 6.992033, 2.051654], [3.667976, 0.00258, 3.059217], [5.185082, 8.023165, 3.968019], [2.65633, 7.050303, 13.22841], [4.218255, 5.046487, 12.408789], [4.234019, 8.056913, 11.35349], [2.654166, 6.034319, 10.351749], [1.072592, 4.038475, 9.378314], [4.244787, 7.027138, 8.370131], [2.657315, 5.037425, 7.347816], [2.733365, 8.037897, 6.432237], [3.951974, 5.995786, 5.199889], [5.552943, 4.042507, 14.535533], [6.780798, 1.987372, 15.771761], [6.857061, 4.980121, 16.702452], [5.267033, 2.999629, 17.723406], [3.676947, 0.981289, 0.05038], [6.845916, 3.999631, 1.031309], [5.259592, 1.981205, 2.034494], [5.256996, 5.01055, 3.070873], [6.772581, 3.009833, 3.967911], [4.300534, 2.024457, 13.295953], [5.823877, 0.029653, 12.384961], [5.823862, 3.04824, 11.365133], [4.241531, 1.025831, 10.351477], [2.65658, 9.049821, 9.369255], [5.828787, 2.01801, 8.368686], [4.24423, 0.028774, 7.345024], [4.314629, 3.031827, 6.433903], [5.538049, 0.98977, 5.204283], [7.134491, 9.077422, 14.515797], [8.28304, 7.010184, 15.746369], [8.435756, -0.016028, 16.682416], [6.846337, 8.016325, 17.724825], [5.266858, 5.99249, 0.068291], [8.429143, 9.01571, 1.023392], [6.842888, 6.993577, 2.034711], [6.839653, 0.003409, 3.06989], [8.358467, 8.020798, 3.961827], [5.875874, 7.044752, 13.297664], [7.39432, 5.032211, 12.394447], [7.400227, 8.05733, 11.349939], [5.821398, 6.030684, 10.357602], [4.241395, 4.041782, 9.381925], [7.412188, 7.026373, 8.364911], [5.825739, 5.038066, 7.34722], [5.900978, 8.037992, 6.430174], [7.124114, 5.994943, 5.205694], [8.732755, 4.066103, 14.538741], [0.439293, 1.999425, 15.770902], [0.509781, 4.963556, 16.731273], [8.425751, 2.998913, 17.720947], [6.849392, 0.974819, 0.051153], [0.500111, 3.989289, 1.042788], [8.426739, 1.980633, 2.034417], [8.422321, 5.010826, 3.064409], [0.436344, 3.008527, 3.971545], [7.482352, 2.032319, 13.297744], [8.990025, 0.02646, 12.377596], [8.992617, 3.044962, 11.358328], [7.408302, 1.025301, 10.345059], [5.828002, 9.051633, 9.371464], [8.997609, 2.018325, 8.36755], [7.412572, 0.027164, 7.34377], [7.481552, 3.026235, 6.4343], [8.709444, 0.985859, 5.200872], [0.78756, 9.134487, 14.466366], [2.074826, 6.946699, 15.745166], [2.103603, 0.005614, 16.688682], [0.48992, 8.009903, 17.728424], [8.430997, 5.994181, 0.051735], [2.084842, 9.010738, 1.027135], [0.499732, 6.993901, 2.046201], [0.501298, 0.003464, 3.057932], [2.018153, 8.022113, 3.971262], [8.995814, 7.055247, 13.26316], [1.041567, 5.028835, 12.391641], [1.068013, 8.056598, 11.340454], [8.988718, 6.030976, 10.347876], [7.40872, 4.041264, 9.378673], [1.074534, 7.023121, 8.365448], [8.994032, 5.036826, 7.342809], [9.071433, 8.039251, 6.42637], [0.785008, 5.992253, 5.200513]]}}, {"cell": "clean Σ5(210) tilt boundary", "k_mesh": [4, 5, 2], "energy_eV": -873348.3189772194, "stress_GPa": [[3.3706, -0.0, -0.0], [-0.0, 5.5311, -0.2072], [-0.0, -0.2072, -0.4242]], "total_site_moment_bohr_magnetons": 0.0, "start_made_by": "relaxation in the learned potential PET-OMat", "start_angstrom": {"symbols": ["W", "W", "W", "W", "W", "W", "W", "W", "W", "W", "W", "W", "W", "W", "W", "W", "W", "W", "W", "W", "W", "W", "W", "W", "W", "W", "W", "W", "W", "W", "W", "W", "W", "W", "W", "W", "W", "W", "W", "W", "W", "W", "W", "W", "W", "W", "W", "W", "W", "W", "W", "W", "W", "W", "W", "W", "W", "W", "W", "W", "W", "W", "W", "W", "W", "W", "W", "W", "W", "W", "W", "W", "W", "W", "W", "W", "W", "W", "W", "W", "W", "W", "W", "W"], "cell": [[9.5064, 0.0, 0.0], [0.0, 7.085652, -0.0], [0.0, 3.306638, 20.520443]], "positions": [[3.970209, 3.600212, 15.519647], [0.779628, 8.123897, 16.835357], [2.358479, 5.814654, 17.08991], [0.761426, 3.705088, 18.057112], [2.355851, 8.637612, 18.879548], [0.770476, 6.485884, 19.421484], [2.352271, 4.395196, 20.117152], [0.767871, 5.997324, 0.43363], [2.354876, 3.906635, 1.129298], [0.771451, 1.754907, 1.671234], [2.345826, 6.687431, 2.49367], [0.774079, 4.577866, 3.460872], [2.364028, 2.268622, 3.715425], [8.723409, 6.792307, 5.031135], [2.373225, 8.440734, 14.781387], [0.788469, 6.260238, 14.281491], [2.377151, 4.167662, 13.43645], [0.790632, 9.103131, 12.713477], [2.374877, 6.957608, 12.073892], [0.790309, 4.85036, 11.343354], [2.374733, 2.725587, 10.60598], [0.790333, 7.666932, 9.944802], [2.374709, 5.542159, 9.207428], [0.790477, 3.434911, 8.47689], [2.375032, 1.289388, 7.837305], [0.792751, 6.224857, 7.114332], [2.372869, 4.132281, 6.269291], [0.788825, 1.951785, 5.769395], [7.139009, 3.600212, 15.519647], [3.948428, 8.123897, 16.835357], [5.527279, 5.814654, 17.08991], [3.930226, 3.705088, 18.057112], [5.524651, 8.637612, 18.879548], [3.939276, 6.485884, 19.421484], [5.521071, 4.395196, 20.117152], [3.936671, 5.997324, 0.43363], [5.523676, 3.906635, 1.129298], [3.940251, 1.754907, 1.671234], [5.514626, 6.687431, 2.49367], [3.942879, 4.577866, 3.460872], [5.532828, 2.268622, 3.715425], [2.385809, 6.792307, 5.031135], [5.542025, 8.440734, 14.781387], [3.957269, 6.260238, 14.281491], [5.545951, 4.167662, 13.43645], [3.959432, 9.103131, 12.713477], [5.543677, 6.957608, 12.073892], [3.959109, 4.85036, 11.343354], [5.543533, 2.725587, 10.60598], [3.959133, 7.666932, 9.944802], [5.543509, 5.542159, 9.207428], [3.959277, 3.434911, 8.47689], [5.543832, 1.289388, 7.837305], [3.961551, 6.224857, 7.114332], [5.541669, 4.132281, 6.269291], [3.957625, 1.951785, 5.769395], [0.801409, 3.600212, 15.519647], [7.117228, 8.123897, 16.835357], [8.696079, 5.814654, 17.08991], [7.099026, 3.705088, 18.057112], [8.693451, 8.637612, 18.879548], [7.108076, 6.485884, 19.421484], [8.689871, 4.395196, 20.117152], [7.105471, 5.997324, 0.43363], [8.692476, 3.906635, 1.129298], [7.109051, 1.754907, 1.671234], [8.683426, 6.687431, 2.49367], [7.111679, 4.577866, 3.460872], [8.701628, 2.268622, 3.715425], [5.554609, 6.792307, 5.031135], [8.710825, 8.440734, 14.781387], [7.126069, 6.260238, 14.281491], [8.714751, 4.167662, 13.43645], [7.128232, 9.103131, 12.713477], [8.712477, 6.957608, 12.073892], [7.127909, 4.85036, 11.343354], [8.712333, 2.725587, 10.60598], [7.127933, 7.666932, 9.944802], [8.712309, 5.542159, 9.207428], [7.128077, 3.434911, 8.47689], [8.712632, 1.289388, 7.837305], [7.130351, 6.224857, 7.114332], [8.710469, 4.132281, 6.269291], [7.126425, 1.951785, 5.769395]]}, "relaxed_by_dft_angstrom": {"symbols": ["W", "W", "W", "W", "W", "W", "W", "W", "W", "W", "W", "W", "W", "W", "W", "W", "W", "W", "W", "W", "W", "W", "W", "W", "W", "W", "W", "W", "W", "W", "W", "W", "W", "W", "W", "W", "W", "W", "W", "W", "W", "W", "W", "W", "W", "W", "W", "W", "W", "W", "W", "W", "W", "W", "W", "W", "W", "W", "W", "W", "W", "W", "W", "W", "W", "W", "W", "W", "W", "W", "W", "W", "W", "W", "W", "W", "W", "W", "W", "W", "W", "W", "W", "W"], "cell": [[9.5064, 0.0, 0.0], [0.0, 7.085652, 0.0], [0.0, 3.306638, 20.520443]], "positions": [[3.996915, 3.588903, 15.539296], [0.775267, 8.171619, 16.817255], [2.34788, 5.810677, 17.122332], [0.736823, 3.701571, 18.064305], [2.341086, 8.6205, 18.886133], [0.757346, 6.487982, 19.422564], [2.335511, 4.38627, 20.125752], [0.751111, 6.006249, 0.42503], [2.341746, 3.904537, 1.128218], [0.756686, 1.772019, 1.664649], [2.321223, 6.690948, 2.486477], [0.76348, 4.581842, 3.42845], [2.359667, 2.2209, 3.733527], [8.750115, 6.803617, 5.011486], [2.380183, 8.383916, 14.762069], [0.794782, 6.221426, 14.262288], [2.389247, 4.145923, 13.441897], [0.799712, 9.100869, 12.711982], [2.382005, 6.95183, 12.055969], [0.797826, 4.84338, 11.342468], [2.383155, 2.723658, 10.603787], [0.798755, 7.668861, 9.946995], [2.382226, 5.549139, 9.208314], [0.797605, 3.440689, 8.494813], [2.384112, 1.29165, 7.8388], [0.804847, 6.246596, 7.108885], [2.379182, 4.171093, 6.288494], [0.795783, 2.008603, 5.788713], [7.165715, 3.588903, 15.539296], [3.944067, 8.171619, 16.817255], [5.51668, 5.810677, 17.122332], [3.905623, 3.701571, 18.064305], [5.509886, 8.6205, 18.886133], [3.926146, 6.487982, 19.422564], [5.504311, 4.38627, 20.125752], [3.919911, 6.006249, 0.42503], [5.510546, 3.904537, 1.128218], [3.925486, 1.772019, 1.664649], [5.490023, 6.690948, 2.486477], [3.93228, 4.581842, 3.42845], [5.528467, 2.2209, 3.733527], [2.412515, 6.803617, 5.011486], [5.548983, 8.383916, 14.762069], [3.963582, 6.221426, 14.262288], [5.558047, 4.145923, 13.441897], [3.968512, 9.100869, 12.711982], [5.550805, 6.95183, 12.055969], [3.966626, 4.84338, 11.342468], [5.551955, 2.723658, 10.603787], [3.967555, 7.668861, 9.946995], [5.551026, 5.549139, 9.208314], [3.966405, 3.440689, 8.494813], [5.552912, 1.29165, 7.8388], [3.973647, 6.246596, 7.108885], [5.547982, 4.171093, 6.288494], [3.964583, 2.008603, 5.788713], [0.828115, 3.588903, 15.539296], [7.112867, 8.171619, 16.817255], [8.68548, 5.810677, 17.122332], [7.074423, 3.701571, 18.064305], [8.678686, 8.6205, 18.886133], [7.094946, 6.487982, 19.422564], [8.673111, 4.38627, 20.125752], [7.088711, 6.006249, 0.42503], [8.679346, 3.904537, 1.128218], [7.094286, 1.772019, 1.664649], [8.658823, 6.690948, 2.486477], [7.10108, 4.581842, 3.42845], [8.697267, 2.2209, 3.733527], [5.581315, 6.803617, 5.011486], [8.717783, 8.383916, 14.762069], [7.132382, 6.221426, 14.262288], [8.726847, 4.145923, 13.441897], [7.137312, 9.100869, 12.711982], [8.719605, 6.95183, 12.055969], [7.135426, 4.84338, 11.342468], [8.720755, 2.723658, 10.603787], [7.136355, 7.668861, 9.946995], [8.719826, 5.549139, 9.208314], [7.135205, 3.440689, 8.494813], [8.721712, 1.29165, 7.8388], [7.142447, 6.246596, 7.108885], [8.716782, 4.171093, 6.288494], [7.133383, 2.008603, 5.788713]]}}, {"cell": "Σ5(210) tilt boundary with one I", "site": "in place of one W, 0.1 Å from site 1, 12 neighbours at 2.62–3.44 Å and the next at 4.00", "energy_from_the_grain_eV": -3.271, "k_mesh": [4, 5, 2], "energy_eV": -870476.7872837201, "stress_GPa": [[2.144, 0.0146, -0.1845], [0.0146, 3.9959, -0.866], [-0.1845, -0.866, -2.3481]], "total_site_moment_bohr_magnetons": 0.0, "start_made_by": "relaxation in the learned potential PET-OMat", "start_angstrom": {"symbols": ["W", "W", "W", "W", "W", "W", "W", "W", "W", "W", "W", "W", "W", "W", "W", "W", "W", "W", "W", "W", "W", "W", "W", "W", "W", "W", "W", "W", "I", "W", "W", "W", "W", "W", "W", "W", "W", "W", "W", "W", "W", "W", "W", "W", "W", "W", "W", "W", "W", "W", "W", "W", "W", "W", "W", "W", "W", "W", "W", "W", "W", "W", "W", "W", "W", "W", "W", "W", "W", "W", "W", "W", "W", "W", "W", "W", "W", "W", "W", "W", "W", "W", "W", "W"], "cell": [[9.5064, 0.0, 0.0], [0.0, 7.085652, 0.0], [0.0, 3.306638, 20.520443]], "positions": [[3.744157, 3.596496, 15.542569], [0.767223, 8.225902, 16.81802], [2.358793, 5.856955, 17.148978], [0.736952, 3.767679, 18.082214], [2.354618, 8.69446, 18.886809], [0.77353, 6.562937, 19.445366], [2.352607, 4.45635, 20.138578], [0.769959, 6.072423, 0.433696], [2.356251, 3.971968, 1.148646], [0.777559, 1.837797, 1.688241], [2.344733, 6.753777, 2.488247], [0.775921, 4.64569, 3.455618], [2.365047, 2.275257, 3.747099], [8.728409, 6.818102, 5.015926], [2.376404, 8.289611, 14.73821], [0.772618, 6.157487, 14.278892], [2.381548, 4.076577, 13.350902], [0.794923, 9.039862, 12.693957], [2.376569, 6.885779, 12.043451], [0.787686, 4.788887, 11.324488], [2.377865, 2.662573, 10.582047], [0.795097, 7.612662, 9.929961], [2.376956, 5.501286, 9.188513], [0.79264, 3.396291, 8.48904], [2.378526, 1.247308, 7.830036], [0.79656, 6.203151, 7.088159], [2.375751, 4.143384, 6.295597], [0.792008, 1.982096, 5.788863], [7.149385, 3.543754, 15.619274], [3.962871, 8.225902, 16.81802], [5.496345, 5.91707, 17.22908], [3.952513, 3.767679, 18.082214], [5.523451, 8.689205, 18.897624], [3.938971, 6.562937, 19.445366], [5.520144, 4.454004, 20.166909], [3.935255, 6.072423, 0.433696], [5.52144, 3.971542, 1.156925], [3.931676, 1.837797, 1.688241], [5.506687, 6.754647, 2.493282], [3.941665, 4.64569, 3.455618], [5.529059, 2.27516, 3.750399], [2.396185, 6.81951, 5.011591], [5.531714, 8.315989, 14.721914], [3.978884, 6.157487, 14.278892], [5.55106, 4.066856, 13.448855], [3.962128, 9.039862, 12.693957], [5.541452, 6.882228, 12.031421], [3.966225, 4.788887, 11.324488], [5.542484, 2.668413, 10.588347], [3.960633, 7.612662, 9.929961], [5.548335, 5.499584, 9.197456], [3.960497, 3.396291, 8.48904], [5.547289, 1.248575, 7.832023], [3.966535, 6.203151, 7.088159], [5.544884, 4.144127, 6.297427], [3.9608, 1.982096, 5.788863], [1.048213, 3.596496, 15.542569], [7.118247, 8.09567, 16.826123], [8.72764, 5.91707, 17.22908], [7.097933, 3.764624, 18.205933], [8.692185, 8.689205, 18.897624], [7.109451, 6.570732, 19.488999], [8.69147, 4.454004, 20.166909], [7.105807, 6.07197, 0.456407], [8.697461, 3.971542, 1.156925], [7.107818, 1.835249, 1.702252], [8.689179, 6.754647, 2.493282], [7.111993, 4.640082, 3.466233], [8.707434, 2.27516, 3.750399], [5.57036, 6.818102, 5.015926], [8.727493, 8.315989, 14.721914], [7.128951, 6.212928, 14.181184], [8.718435, 4.066856, 13.448855], [7.131726, 9.021199, 12.662414], [8.718086, 6.882228, 12.031421], [7.130156, 4.774069, 11.327404], [8.719646, 2.668413, 10.588347], [7.131065, 7.615307, 9.936201], [8.711977, 5.499584, 9.197456], [7.129769, 3.393206, 8.48943], [8.716163, 1.248575, 7.832023], [7.134748, 6.204078, 7.094113], [8.713018, 4.144127, 6.297427], [7.129604, 1.984062, 5.786714]]}, "relaxed_by_dft_angstrom": {"symbols": ["W", "W", "W", "W", "W", "W", "W", "W", "W", "W", "W", "W", "W", "W", "W", "W", "W", "W", "W", "W", "W", "W", "W", "W", "W", "W", "W", "W", "I", "W", "W", "W", "W", "W", "W", "W", "W", "W", "W", "W", "W", "W", "W", "W", "W", "W", "W", "W", "W", "W", "W", "W", "W", "W", "W", "W", "W", "W", "W", "W", "W", "W", "W", "W", "W", "W", "W", "W", "W", "W", "W", "W", "W", "W", "W", "W", "W", "W", "W", "W", "W", "W", "W", "W"], "cell": [[9.5064, 0.0, 0.0], [0.0, 7.085652, 0.0], [0.0, 3.306638, 20.520443]], "positions": [[3.738056, 3.591425, 15.521972], [0.766133, 8.185556, 16.828616], [2.355062, 5.829459, 17.162632], [0.746552, 3.744078, 18.098288], [2.349342, 8.680379, 18.897637], [0.764652, 6.543374, 19.450119], [2.344696, 4.442315, 20.150553], [0.759433, 6.054028, 0.442893], [2.347624, 3.958889, 1.150825], [0.768202, 1.819196, 1.688939], [2.322948, 6.732068, 2.505199], [0.770385, 4.618752, 3.45002], [2.364219, 2.261418, 3.743281], [8.763849, 6.817921, 5.017298], [2.375555, 8.318437, 14.737185], [0.77681, 6.176757, 14.273745], [2.380141, 4.097118, 13.337231], [0.802759, 9.058249, 12.691029], [2.380137, 6.907881, 12.036737], [0.791373, 4.807959, 11.323965], [2.382333, 2.677883, 10.575477], [0.801592, 7.631297, 9.926921], [2.382455, 5.518286, 9.189855], [0.798532, 3.416694, 8.485461], [2.38622, 1.262121, 7.833257], [0.809144, 6.219616, 7.096239], [2.382524, 4.149104, 6.296267], [0.799845, 1.9923, 5.793703], [7.137946, 3.480101, 15.606667], [3.957309, 8.195516, 16.826474], [5.477666, 5.905916, 17.22635], [3.937995, 3.744014, 18.084634], [5.521251, 8.694286, 18.891725], [3.933072, 6.543965, 19.445842], [5.51268, 4.446388, 20.162679], [3.92448, 6.055687, 0.440177], [5.51335, 3.957466, 1.15263], [3.924002, 1.819951, 1.687053], [5.488482, 6.733311, 2.501805], [3.93652, 4.619407, 3.448192], [5.528171, 2.254863, 3.749], [2.417228, 6.818612, 5.022054], [5.515729, 8.341102, 14.730044], [3.975137, 6.179251, 14.271103], [5.550279, 4.089785, 13.427194], [3.956285, 9.057803, 12.68806], [5.547537, 6.898814, 12.035045], [3.971763, 4.807686, 11.323252], [5.548519, 2.683952, 10.585154], [3.964765, 7.630845, 9.925631], [5.55568, 5.518851, 9.195634], [3.968159, 3.416746, 8.484961], [5.555232, 1.267299, 7.832606], [3.97639, 6.219133, 7.095346], [5.553664, 4.155922, 6.288425], [3.968217, 1.99122, 5.793727], [1.064896, 3.592672, 15.543182], [7.112804, 8.019089, 16.836826], [8.731284, 5.904742, 17.228982], [7.101081, 3.747006, 18.217524], [8.686025, 8.691075, 18.89163], [7.101823, 6.552703, 19.486349], [8.683626, 4.445361, 20.164436], [7.095141, 6.062238, 0.460179], [8.687576, 3.956464, 1.153038], [7.098737, 1.819039, 1.702061], [8.66204, 6.731804, 2.503549], [7.106658, 4.615916, 3.465793], [8.70601, 2.254784, 3.749221], [5.580956, 6.818786, 5.016903], [8.737878, 8.345983, 14.73279], [7.132044, 6.23804, 14.173675], [8.722096, 4.0893, 13.435144], [7.132707, 9.042279, 12.665812], [8.720206, 6.898639, 12.037111], [7.135721, 4.797087, 11.320607], [8.723321, 2.684095, 10.586821], [7.13652, 7.633792, 9.932814], [8.716239, 5.519067, 9.196284], [7.13663, 3.41168, 8.48235], [8.724141, 1.267849, 7.832637], [7.14574, 6.222898, 7.095223], [8.71819, 4.156887, 6.287327], [7.137334, 1.99172, 5.789654]]}}, {"cell": "Σ5(210) tilt boundary with one I", "site": "in place of one W, 0.2 Å from site 4, 12 neighbours at 2.61–3.36 Å and the next at 3.97", "energy_from_the_grain_eV": -3.055, "k_mesh": [4, 5, 2], "energy_eV": -870476.5558164221, "stress_GPa": [[2.3253, -0.0458, -0.5273], [-0.0458, 3.3731, 1.5308], [-0.5273, 1.5308, -2.6881]], "total_site_moment_bohr_magnetons": 0.0, "start_made_by": "relaxation in the learned potential PET-OMat", "start_angstrom": {"symbols": ["W", "W", "W", "I", "W", "W", "W", "W", "W", "W", "W", "W", "W", "W", "W", "W", "W", "W", "W", "W", "W", "W", "W", "W", "W", "W", "W", "W", "W", "W", "W", "W", "W", "W", "W", "W", "W", "W", "W", "W", "W", "W", "W", "W", "W", "W", "W", "W", "W", "W", "W", "W", "W", "W", "W", "W", "W", "W", "W", "W", "W", "W", "W", "W", "W", "W", "W", "W", "W", "W", "W", "W", "W", "W", "W", "W", "W", "W", "W", "W", "W", "W", "W", "W"], "cell": [[9.5064, 0.0, 0.0], [0.0, 7.085652, 0.0], [0.0, 3.306638, 20.520443]], "positions": [[3.971075, 3.624129, 15.578022], [0.780647, 7.963853, 16.833484], [2.426364, 5.770651, 16.462648], [0.760333, 3.603894, 18.026482], [2.371633, 8.476437, 18.954463], [0.771851, 6.41641, 19.52529], [2.344993, 4.251512, 20.170243], [0.768207, 5.86563, 0.513902], [2.360682, 3.791707, 1.176265], [0.770218, 1.655784, 1.715602], [2.359357, 6.602253, 2.530494], [0.774393, 4.519799, 3.462056], [2.362687, 2.162366, 3.762897], [8.74184, 6.797851, 5.039047], [2.375278, 8.495861, 14.779743], [0.791351, 6.355572, 14.182161], [2.387484, 4.26109, 13.460566], [0.794126, 9.207009, 12.710065], [2.380888, 7.062689, 12.044664], [0.792556, 4.939045, 11.345467], [2.37942, 2.818921, 10.615474], [0.793465, 7.758429, 9.948279], [2.378281, 5.624347, 9.221735], [0.792169, 3.512257, 8.503198], [2.378807, 1.354568, 7.858873], [0.797148, 6.301997, 7.136248], [2.376802, 4.209385, 6.292396], [0.792004, 2.042925, 5.820997], [7.158894, 3.624129, 15.578022], [3.937941, 8.125214, 16.832771], [5.527593, 5.728483, 17.215221], [4.03508, 3.59518, 18.140001], [5.523418, 8.490022, 18.920889], [3.922081, 6.363788, 19.425954], [5.521407, 4.274823, 20.198582], [3.940672, 5.889054, 0.466416], [5.525051, 3.799646, 1.151355], [3.937713, 1.676892, 1.696645], [5.513533, 6.605323, 2.513104], [3.944631, 4.512384, 3.473823], [5.533847, 2.164877, 3.766654], [2.388129, 6.797851, 5.039047], [5.545204, 8.49046, 14.784984], [3.966793, 6.340222, 14.231403], [5.550348, 4.258586, 13.472005], [3.963373, 9.207559, 12.722427], [5.545369, 7.061918, 12.045634], [3.966527, 4.938842, 11.346392], [5.546665, 2.81857, 10.616468], [3.964326, 7.758366, 9.952877], [5.545756, 5.6223, 9.222086], [3.961353, 3.510992, 8.501496], [5.547326, 1.353602, 7.85744], [3.966229, 6.302116, 7.129443], [5.544551, 4.210003, 6.290354], [3.96147, 2.039199, 5.817243], [0.811785, 3.605191, 15.439061], [7.129753, 8.125214, 16.832771], [8.628821, 5.770651, 16.462648], [6.991985, 3.59518, 18.140001], [8.675202, 8.476437, 18.954463], [7.12802, 6.363788, 19.425954], [8.69782, 4.251512, 20.170243], [7.102142, 5.889054, 0.466416], [8.68942, 3.791707, 1.176265], [7.109122, 1.676892, 1.696645], [8.667709, 6.602253, 2.530494], [7.110555, 4.512384, 3.473823], [8.705006, 2.162366, 3.762897], [5.564985, 6.797914, 5.028844], [8.715129, 8.495861, 14.779743], [7.122308, 6.340222, 14.231403], [8.713211, 4.26109, 13.460566], [7.131278, 9.207559, 12.722427], [8.709849, 7.062689, 12.044664], [7.124985, 4.938842, 11.346392], [8.71391, 2.818921, 10.615474], [7.129004, 7.758366, 9.952877], [8.71323, 5.624347, 9.221735], [7.129384, 3.510992, 8.501496], [8.715844, 1.354568, 7.858873], [7.134466, 6.302116, 7.129443], [8.712299, 4.209385, 6.292396], [7.128937, 2.039199, 5.817243]]}, "relaxed_by_dft_angstrom": {"symbols": ["W", "W", "W", "I", "W", "W", "W", "W", "W", "W", "W", "W", "W", "W", "W", "W", "W", "W", "W", "W", "W", "W", "W", "W", "W", "W", "W", "W", "W", "W", "W", "W", "W", "W", "W", "W", "W", "W", "W", "W", "W", "W", "W", "W", "W", "W", "W", "W", "W", "W", "W", "W", "W", "W", "W", "W", "W", "W", "W", "W", "W", "W", "W", "W", "W", "W", "W", "W", "W", "W", "W", "W", "W", "W", "W", "W", "W", "W", "W", "W", "W", "W", "W", "W"], "cell": [[9.5064, 0.0, 0.0], [0.0, 7.085652, 0.0], [0.0, 3.306638, 20.520443]], "positions": [[4.023433, 3.622204, 15.559749], [0.77656, 7.891921, 16.848621], [2.467629, 5.7407, 16.367781], [0.735184, 3.540507, 18.017669], [2.342964, 8.440301, 18.966188], [0.723522, 6.394675, 19.562915], [2.297737, 4.239405, 20.193221], [0.711462, 5.851792, 0.522631], [2.309305, 3.762917, 1.192867], [0.715536, 1.624044, 1.735816], [2.262376, 6.57849, 2.537735], [0.74291, 4.486268, 3.46599], [2.345371, 2.154572, 3.773684], [8.850239, 6.804758, 5.021755], [2.382643, 8.557928, 14.789172], [0.805556, 6.393666, 14.18753], [2.401124, 4.28245, 13.446309], [0.8139, 9.223161, 12.704275], [2.400964, 7.081549, 12.050902], [0.820025, 4.960776, 11.338576], [2.405431, 2.835232, 10.612355], [0.823286, 7.776551, 9.943605], [2.407353, 5.642217, 9.216435], [0.822381, 3.530761, 8.499502], [2.414392, 1.37116, 7.859443], [0.852342, 6.319017, 7.132984], [2.401182, 4.222913, 6.289073], [0.819334, 2.057702, 5.824306], [7.149569, 3.630065, 15.529554], [3.925741, 8.108608, 16.85094], [5.497054, 5.694279, 17.240603], [3.968263, 3.568014, 18.161322], [5.480553, 8.476213, 18.935003], [3.883437, 6.351842, 19.454641], [5.468241, 4.255913, 20.200521], [3.886229, 5.870929, 0.490245], [5.477552, 3.781756, 1.164373], [3.886798, 1.650701, 1.713531], [5.422289, 6.587143, 2.530316], [3.91627, 4.478843, 3.485878], [5.517301, 2.16488, 3.773582], [2.509872, 6.800169, 5.031889], [5.556015, 8.52894, 14.794832], [3.974343, 6.379665, 14.237751], [5.567771, 4.283331, 13.44684], [3.983434, 9.219804, 12.719043], [5.568917, 7.080773, 12.046196], [3.99202, 4.9603, 11.34316], [5.574156, 2.835327, 10.611608], [3.994357, 7.774948, 9.950646], [5.575489, 5.63809, 9.213664], [3.991471, 3.527956, 8.496452], [5.584639, 1.368556, 7.858513], [4.020525, 6.318351, 7.136651], [5.568114, 4.222226, 6.283175], [3.991361, 2.049947, 5.818461], [0.811601, 3.597362, 15.412544], [7.121086, 8.088015, 16.850589], [8.609841, 5.754949, 16.393011], [6.917012, 3.557925, 18.112026], [8.635844, 8.44521, 18.956385], [7.083798, 6.339143, 19.440255], [8.635836, 4.233373, 20.165276], [7.042778, 5.871564, 0.474206], [8.640383, 3.763858, 1.184081], [7.059638, 1.647345, 1.703789], [8.571788, 6.583672, 2.523832], [7.076855, 4.483265, 3.472597], [8.681607, 2.161443, 3.77061], [5.680001, 6.794893, 5.02656], [8.728404, 8.553884, 14.793377], [7.143811, 6.379367, 14.232634], [8.736033, 4.284747, 13.442749], [7.150585, 9.2191, 12.715483], [8.738476, 7.082506, 12.049614], [7.151919, 4.96112, 11.341284], [8.743517, 2.836103, 10.611741], [7.158923, 7.774284, 9.949394], [8.742977, 5.64315, 9.214914], [7.159546, 3.528865, 8.495738], [8.753214, 1.371941, 7.859213], [7.191519, 6.319814, 7.135294], [8.735513, 4.22782, 6.289336], [7.15707, 2.051545, 5.817739]]}}], "run_times": ["r²SCAN equation of state in the DFT code (1 atoms): 12 s on 16 vCPUs (Intel Xeon).", "vibrations with the learned potential PET-OMat (128 atoms): 84 s on 16 vCPUs (AMD EPYC).", "search for sites, and vibrations, with the learned potential PET-OMat, 4 runs (84 to 128 atoms): 78 to 240 s each on 16 vCPUs (AMD EPYC, Intel Xeon).", "r²SCAN relaxation, 8 runs (84 to 128 atoms): 60 to 919 s each on 16 vCPUs (AMD EPYC, Intel Xeon).", "search for the boundary's structure with the learned potential PET-OMat, 3 runs (84 to 108 atoms): 39 to 58 s each on 16 vCPUs (AMD EPYC, Intel Xeon).", "r²SCAN relaxation, 4 runs (96 atoms): 114 to 393 s each on 60 vCPUs (AMD EPYC)."]}